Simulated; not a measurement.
{"material": "Pt in Ir at 450 K", "family": "solutes at the grain boundaries of liners, plugs and other chip metals", "design": {"metal": "Ir", "solute": "Pt", "kelvin": 450}, "subject": "A solute's segregation to high-angle grain boundaries of a metal", "method": "The DFT code: r²SCAN with PAW at 420 eV and Gaussian smearing of 0.2 eV, extrapolated to none, with spin where the host is Co, and a starting spin on solutes that may keep one. One solute lies in a crystal of 96 to 128 atoms, or at one of three high-angle boundaries in a periodic bicrystal of 80 to 112. The learned potential PET-OMat (or PET-MAD, for Ti, and for O and F in Co, Mo and W) picks up to four sites at each, and DFT relaxes them. The boundaries' widths, the harmonic vibrations and the thermal expansion come from such a potential. White and Coghlan's isotherm combines the sites. Each energy is corrected, from DFT's stress, for the strain that the cell would release if the grain could swell or the boundary widen. The boundary's stiffness is the potential's.", "check_against_measurements": {"summary": "No usable free energy of one solute was found measured in any of these metals, so the checks are on others. On fourteen pairs in Cu, Ni, Al, Pt and Nb, the change between two solutes was 0.28 eV off, against 0.46 for predicting no change, and on ten in Fe it was 0.55 against 0.35, mostly since P and S were 1.1 and 0.7 eV too strong, with nearly every large change in the right direction. The measured values were about 0.6 of ours, so the error grows with the strength. Four pairs in hcp metals were checked, which is too few for a verdict. Ca and Y in Mg (−0.37 and −0.25 eV) were near the −0.32 and −0.27 that we derived from single boundaries' profiles (Mouhib 2024, whose own value from the peak is about −0.16, and Robson 2016). Co and Cr in Zr were too strong by 1.2 and 0.5 eV, against tracer diffusion's −0.07 and 0 (Corvalán Moya 2007), and the cause is unchecked. In an as-grown Ru film, which needn't be at equilibrium, one impurity that segregates in our calculation wasn't enriched at the boundaries (Wang and co-workers). Nothing checks the deepest site or the added volume, and the clean boundaries' energies, which the reports print, failed a check against hot metals, by threefold in W and Mo.", "properties": {"free energy of segregation to the boundaries": {"bar": "unchecked", "least_change_taken_as_resolved": "0.7 eV"}}, "failed": {"a clean boundary's energy": "an error in a change of 0.60 in the logarithm, against a bar of 0.30 and 0.50 for predicting no change"}}, "limits": "Three ordered boundaries stand for a polycrystal's. The sites fill independently, so solutes neither attract nor repel one another, beyond their own images 5 to 10 Å away. Whether the solute would dissolve or precipitate isn't tested. A site is set aside if the boundary rebuilds around it and stays so without the solute. In the small cell one grain can slide about 1 Å towards a solute. Such sites are kept, and their number is rough. A solute with no preference comes out near −0.05 eV, since the sites that are counted can make several monolayers. The boundaries in Ti, hcp Co and Au include twins or other boundaries of low energy, since some that are more general rebuild in the potential. r²SCAN in the DFT code gives hcp Co a fault of −75 mJ/m², against a measured 27 (Korner 1983), and magnetises Pd, which is held nonmagnetic here. The causes are unchecked. A solute with spin starts from one state in each cell, and no lower one is sought. In test cells of non-magnetic metals, of which only Cu's had a grain boundary, other starts lowered none by more than 0.13 eV, except Co in Au (0.7 eV). At the twist boundaries of Ti and hcp Co, the k-mesh lacks some of the cell's symmetry along its long axis, which the DFT code may warn of. The effect wasn't measured.", "values": [{"property": "volume that one dissolved atom adds", "value": 1.042, "unit": "Å³"}, {"property": "free energy of segregation to the boundaries", "value": -0.309, "unit": "eV"}, {"property": "segregation energy at the deepest site that was calculated", "value": -0.493, "unit": "eV"}], "free_energy_of_segregation_eV_by_kelvin": {"400": -0.308, "500": -0.31, "600": -0.312, "700": -0.314, "800": -0.316, "900": -0.319}, "report": "Ir is fcc here, with a = 3.844 Å and a bulk modulus of 377 GPa.\nIn the grain, Pt (in place of one Ir, 12 neighbours at 2.74 Å and the next at 3.84) changes the volume by +1.04 Å³, or +7% of one Ir atom's. The learned potential PET-OMat relaxed that cell, and r²SCAN's forces on it were too small to ask for a further step.\nThe energy to move one Pt from the grain to each site, without vibrations, so that a negative one attracts it. The learned potential PET-OMat picked and first relaxed these sites, and r²SCAN in the DFT code relaxed them further wherever its forces asked for that. A site's number names a place in that clean boundary, and is the same for every solute in this metal. Its count can take in other sites that are nearly alike.\n  Σ5(210) tilt, clean 1.67 J/m² at 0 K:\n    -0.49 eV, counted as 6.1 sites/nm² (in place of one Ir, 0.0 Å from site 3, 12 neighbours at 2.81–2.95 Å and the next at 3.84)\n    -0.19 eV, counted as 6.1 sites/nm² (in place of one Ir, 0.1 Å from site 4, 11 neighbours at 2.66–2.82 Å and the next at 3.70)\n    -0.15 eV, counted as 6.1 sites/nm² (in place of one Ir, 0.1 Å from site 5, 11 neighbours at 2.65–2.84 Å and the next at 3.69)\n  Σ9(221) tilt, clean 1.33 J/m² at 0 K:\n    -0.24 eV, counted as 9.0 sites/nm² (in place of one Ir, 0.0 Å from site 2, with like sites only 2.72 Å apart, 10 neighbours at 2.56–2.75 Å and the next at 3.35)\n    -0.21 eV, counted as 9.0 sites/nm² (in place of one Ir, 0.0 Å from site 3, with like sites only 2.72 Å apart, 11 neighbours at 2.70–2.81 Å and the next at 3.32)\n    -0.16 eV, counted as 9.0 sites/nm² (in place of one Ir, 0.0 Å from site 4, with like sites only 2.72 Å apart, 11 neighbours at 2.69–2.79 Å and the next at 3.79)\n  Σ5(100) twist, clean 1.35 J/m² at 0 K:\n    -0.42 eV, counted as 5.4 sites/nm² (in place of one Ir, 0.0 Å from site 2, 12 neighbours at 2.77–2.91 Å and the next at 3.85)\n    -0.21 eV, counted as 21.7 sites/nm² (in place of one Ir, 0.0 Å from site 1, with like sites only 2.50 Å apart, 10 neighbours at 2.52–2.79 Å and the next at 3.44)\n    +0.00 eV, counted as 2.7 sites/nm² (in place of one Ir, 0.0 Å from site 4, 12 neighbours at 2.73–2.74 Å and the next at 3.83)\nTo the three boundaries together, at 450 K and a quarter of a monolayer, the free energy of segregation is -0.31 eV. It would be -0.31 without the vibrations and thermal expansion, which are the learned potential's, on the structures that it relaxed.", "cells": [{"cell": "clean grain", "k_mesh": [6, 6, 6], "energy_eV": -1290461.7079003535, "stress_GPa": [[-0.1337, -0.0, -0.0], [-0.0, -0.1337, 0.0], [-0.0, 0.0, -0.1337]], "total_site_moment_bohr_magnetons": 0.0, "start_made_by": "the ideal lattice", "start_angstrom": {"symbols": ["Ir", "Ir", "Ir", "Ir", "Ir", "Ir", "Ir", "Ir", "Ir", "Ir", "Ir", "Ir", "Ir", "Ir", "Ir", "Ir", "Ir", "Ir", "Ir", "Ir", "Ir", "Ir", "Ir", "Ir", "Ir", "Ir", "Ir", "Ir", "Ir", "Ir", "Ir", "Ir", "Ir", "Ir", "Ir", "Ir", "Ir", "Ir", "Ir", "Ir", "Ir", "Ir", "Ir", "Ir", "Ir", "Ir", "Ir", "Ir", "Ir", "Ir", "Ir", "Ir", "Ir", "Ir", "Ir", "Ir", "Ir", "Ir", "Ir", "Ir", "Ir", "Ir", "Ir", "Ir", "Ir", "Ir", "Ir", "Ir", "Ir", "Ir", "Ir", "Ir", "Ir", "Ir", "Ir", "Ir", "Ir", "Ir", "Ir", "Ir", "Ir", "Ir", "Ir", "Ir", "Ir", "Ir", "Ir", "Ir", "Ir", "Ir", "Ir", "Ir", "Ir", "Ir", "Ir", "Ir", "Ir", "Ir", "Ir", "Ir", "Ir", "Ir", "Ir", "Ir", "Ir", "Ir", "Ir", "Ir"], "cell": [[11.5329, 0.0, 0.0], [0.0, 11.5329, 0.0], [0.0, 0.0, 11.5329]], "positions": [[0.0, 0.0, 0.0], [0.0, 1.92215, 1.92215], [1.92215, 0.0, 1.92215], [1.92215, 1.92215, 0.0], [0.0, 0.0, 3.8443], [0.0, 1.92215, 5.76645], [1.92215, 0.0, 5.76645], [1.92215, 1.92215, 3.8443], [0.0, 0.0, 7.6886], [0.0, 1.92215, 9.61075], [1.92215, 0.0, 9.61075], [1.92215, 1.92215, 7.6886], [0.0, 3.8443, 0.0], [0.0, 5.76645, 1.92215], [1.92215, 3.8443, 1.92215], [1.92215, 5.76645, 0.0], [0.0, 3.8443, 3.8443], [0.0, 5.76645, 5.76645], [1.92215, 3.8443, 5.76645], [1.92215, 5.76645, 3.8443], [0.0, 3.8443, 7.6886], [0.0, 5.76645, 9.61075], [1.92215, 3.8443, 9.61075], [1.92215, 5.76645, 7.6886], [0.0, 7.6886, 0.0], [0.0, 9.61075, 1.92215], [1.92215, 7.6886, 1.92215], [1.92215, 9.61075, 0.0], [0.0, 7.6886, 3.8443], [0.0, 9.61075, 5.76645], [1.92215, 7.6886, 5.76645], [1.92215, 9.61075, 3.8443], [0.0, 7.6886, 7.6886], [0.0, 9.61075, 9.61075], [1.92215, 7.6886, 9.61075], [1.92215, 9.61075, 7.6886], [3.8443, 0.0, 0.0], [3.8443, 1.92215, 1.92215], [5.76645, 0.0, 1.92215], [5.76645, 1.92215, 0.0], [3.8443, 0.0, 3.8443], [3.8443, 1.92215, 5.76645], [5.76645, 0.0, 5.76645], [5.76645, 1.92215, 3.8443], [3.8443, 0.0, 7.6886], [3.8443, 1.92215, 9.61075], [5.76645, 0.0, 9.61075], [5.76645, 1.92215, 7.6886], [3.8443, 3.8443, 0.0], [3.8443, 5.76645, 1.92215], [5.76645, 3.8443, 1.92215], [5.76645, 5.76645, 0.0], [3.8443, 3.8443, 3.8443], [3.8443, 5.76645, 5.76645], [5.76645, 3.8443, 5.76645], [5.76645, 5.76645, 3.8443], [3.8443, 3.8443, 7.6886], [3.8443, 5.76645, 9.61075], [5.76645, 3.8443, 9.61075], [5.76645, 5.76645, 7.6886], [3.8443, 7.6886, 0.0], [3.8443, 9.61075, 1.92215], [5.76645, 7.6886, 1.92215], [5.76645, 9.61075, 0.0], [3.8443, 7.6886, 3.8443], [3.8443, 9.61075, 5.76645], [5.76645, 7.6886, 5.76645], [5.76645, 9.61075, 3.8443], [3.8443, 7.6886, 7.6886], [3.8443, 9.61075, 9.61075], [5.76645, 7.6886, 9.61075], [5.76645, 9.61075, 7.6886], [7.6886, 0.0, 0.0], [7.6886, 1.92215, 1.92215], [9.61075, 0.0, 1.92215], [9.61075, 1.92215, 0.0], [7.6886, 0.0, 3.8443], [7.6886, 1.92215, 5.76645], [9.61075, 0.0, 5.76645], [9.61075, 1.92215, 3.8443], [7.6886, 0.0, 7.6886], [7.6886, 1.92215, 9.61075], [9.61075, 0.0, 9.61075], [9.61075, 1.92215, 7.6886], [7.6886, 3.8443, 0.0], [7.6886, 5.76645, 1.92215], [9.61075, 3.8443, 1.92215], [9.61075, 5.76645, 0.0], [7.6886, 3.8443, 3.8443], [7.6886, 5.76645, 5.76645], [9.61075, 3.8443, 5.76645], [9.61075, 5.76645, 3.8443], [7.6886, 3.8443, 7.6886], [7.6886, 5.76645, 9.61075], [9.61075, 3.8443, 9.61075], [9.61075, 5.76645, 7.6886], [7.6886, 7.6886, 0.0], [7.6886, 9.61075, 1.92215], [9.61075, 7.6886, 1.92215], [9.61075, 9.61075, 0.0], [7.6886, 7.6886, 3.8443], [7.6886, 9.61075, 5.76645], [9.61075, 7.6886, 5.76645], [9.61075, 9.61075, 3.8443], [7.6886, 7.6886, 7.6886], [7.6886, 9.61075, 9.61075], [9.61075, 7.6886, 9.61075], [9.61075, 9.61075, 7.6886]]}, "relaxed_by_dft_angstrom": {"symbols": ["Ir", "Ir", "Ir", "Ir", "Ir", "Ir", "Ir", "Ir", "Ir", "Ir", "Ir", "Ir", "Ir", "Ir", "Ir", "Ir", "Ir", "Ir", "Ir", "Ir", "Ir", "Ir", "Ir", "Ir", "Ir", "Ir", "Ir", "Ir", "Ir", "Ir", "Ir", "Ir", "Ir", "Ir", "Ir", "Ir", "Ir", "Ir", "Ir", "Ir", "Ir", "Ir", "Ir", "Ir", "Ir", "Ir", "Ir", "Ir", "Ir", "Ir", "Ir", "Ir", "Ir", "Ir", "Ir", "Ir", "Ir", "Ir", "Ir", "Ir", "Ir", "Ir", "Ir", "Ir", "Ir", "Ir", "Ir", "Ir", "Ir", "Ir", "Ir", "Ir", "Ir", "Ir", "Ir", "Ir", "Ir", "Ir", "Ir", "Ir", "Ir", "Ir", "Ir", "Ir", "Ir", "Ir", "Ir", "Ir", "Ir", "Ir", "Ir", "Ir", "Ir", "Ir", "Ir", "Ir", "Ir", "Ir", "Ir", "Ir", "Ir", "Ir", "Ir", "Ir", "Ir", "Ir", "Ir", "Ir"], "cell": [[11.5329, 0.0, 0.0], [0.0, 11.5329, 0.0], [0.0, 0.0, 11.5329]], "positions": [[-0.0, -0.0, -0.0], [-0.0, 1.92215, 1.92215], [1.92215, -0.0, 1.92215], [1.92215, 1.92215, -0.0], [-0.0, -0.0, 3.8443], [-0.0, 1.92215, 5.76645], [1.92215, -0.0, 5.76645], [1.92215, 1.92215, 3.8443], [-0.0, -0.0, 7.6886], [-0.0, 1.92215, 9.61075], [1.92215, -0.0, 9.61075], [1.92215, 1.92215, 7.6886], [-0.0, 3.8443, -0.0], [-0.0, 5.76645, 1.92215], [1.92215, 3.8443, 1.92215], [1.92215, 5.76645, -0.0], [-0.0, 3.8443, 3.8443], [-0.0, 5.76645, 5.76645], [1.92215, 3.8443, 5.76645], [1.92215, 5.76645, 3.8443], [-0.0, 3.8443, 7.6886], [-0.0, 5.76645, 9.61075], [1.92215, 3.8443, 9.61075], [1.92215, 5.76645, 7.6886], [-0.0, 7.6886, -0.0], [-0.0, 9.61075, 1.92215], [1.92215, 7.6886, 1.92215], [1.92215, 9.61075, -0.0], [-0.0, 7.6886, 3.8443], [-0.0, 9.61075, 5.76645], [1.92215, 7.6886, 5.76645], [1.92215, 9.61075, 3.8443], [-0.0, 7.6886, 7.6886], [-0.0, 9.61075, 9.61075], [1.92215, 7.6886, 9.61075], [1.92215, 9.61075, 7.6886], [3.8443, -0.0, -0.0], [3.8443, 1.92215, 1.92215], [5.76645, -0.0, 1.92215], [5.76645, 1.92215, -0.0], [3.8443, -0.0, 3.8443], [3.8443, 1.92215, 5.76645], [5.76645, -0.0, 5.76645], [5.76645, 1.92215, 3.8443], [3.8443, -0.0, 7.6886], [3.8443, 1.92215, 9.61075], [5.76645, -0.0, 9.61075], [5.76645, 1.92215, 7.6886], [3.8443, 3.8443, -0.0], [3.8443, 5.76645, 1.92215], [5.76645, 3.8443, 1.92215], [5.76645, 5.76645, -0.0], [3.8443, 3.8443, 3.8443], [3.8443, 5.76645, 5.76645], [5.76645, 3.8443, 5.76645], [5.76645, 5.76645, 3.8443], [3.8443, 3.8443, 7.6886], [3.8443, 5.76645, 9.61075], [5.76645, 3.8443, 9.61075], [5.76645, 5.76645, 7.6886], [3.8443, 7.6886, -0.0], [3.8443, 9.61075, 1.92215], [5.76645, 7.6886, 1.92215], [5.76645, 9.61075, -0.0], [3.8443, 7.6886, 3.8443], [3.8443, 9.61075, 5.76645], [5.76645, 7.6886, 5.76645], [5.76645, 9.61075, 3.8443], [3.8443, 7.6886, 7.6886], [3.8443, 9.61075, 9.61075], [5.76645, 7.6886, 9.61075], [5.76645, 9.61075, 7.6886], [7.6886, -0.0, -0.0], [7.6886, 1.92215, 1.92215], [9.61075, -0.0, 1.92215], [9.61075, 1.92215, -0.0], [7.6886, -0.0, 3.8443], [7.6886, 1.92215, 5.76645], [9.61075, -0.0, 5.76645], [9.61075, 1.92215, 3.8443], [7.6886, -0.0, 7.6886], [7.6886, 1.92215, 9.61075], [9.61075, -0.0, 9.61075], [9.61075, 1.92215, 7.6886], [7.6886, 3.8443, -0.0], [7.6886, 5.76645, 1.92215], [9.61075, 3.8443, 1.92215], [9.61075, 5.76645, -0.0], [7.6886, 3.8443, 3.8443], [7.6886, 5.76645, 5.76645], [9.61075, 3.8443, 5.76645], [9.61075, 5.76645, 3.8443], [7.6886, 3.8443, 7.6886], [7.6886, 5.76645, 9.61075], [9.61075, 3.8443, 9.61075], [9.61075, 5.76645, 7.6886], [7.6886, 7.6886, -0.0], [7.6886, 9.61075, 1.92215], [9.61075, 7.6886, 1.92215], [9.61075, 9.61075, -0.0], [7.6886, 7.6886, 3.8443], [7.6886, 9.61075, 5.76645], [9.61075, 7.6886, 5.76645], [9.61075, 9.61075, 3.8443], [7.6886, 7.6886, 7.6886], [7.6886, 9.61075, 9.61075], [9.61075, 7.6886, 9.61075], [9.61075, 9.61075, 7.6886]]}}, {"cell": "grain with one Pt", "site": "in place of one Ir, 12 neighbours at 2.74 Å and the next at 3.84", "energy_from_the_grain_eV": 0.0, "k_mesh": [6, 6, 6], "energy_eV": -1291049.5208715778, "stress_GPa": [[-0.39, -0.0, 0.0], [-0.0, -0.39, -0.0], [0.0, -0.0, -0.39]], "total_site_moment_bohr_magnetons": 0.0, "start_made_by": "relaxation in the learned potential PET-OMat", "start_angstrom": {"symbols": ["Pt", "Ir", "Ir", "Ir", "Ir", "Ir", "Ir", "Ir", "Ir", "Ir", "Ir", "Ir", "Ir", "Ir", "Ir", "Ir", "Ir", "Ir", "Ir", "Ir", "Ir", "Ir", "Ir", "Ir", "Ir", "Ir", "Ir", "Ir", "Ir", "Ir", "Ir", "Ir", "Ir", "Ir", "Ir", "Ir", "Ir", "Ir", "Ir", "Ir", "Ir", "Ir", "Ir", "Ir", "Ir", "Ir", "Ir", "Ir", "Ir", "Ir", "Ir", "Ir", "Ir", "Ir", "Ir", "Ir", "Ir", "Ir", "Ir", "Ir", "Ir", "Ir", "Ir", "Ir", "Ir", "Ir", "Ir", "Ir", "Ir", "Ir", "Ir", "Ir", "Ir", "Ir", "Ir", "Ir", "Ir", "Ir", "Ir", "Ir", "Ir", "Ir", "Ir", "Ir", "Ir", "Ir", "Ir", "Ir", "Ir", "Ir", "Ir", "Ir", "Ir", "Ir", "Ir", "Ir", "Ir", "Ir", "Ir", "Ir", "Ir", "Ir", "Ir", "Ir", "Ir", "Ir", "Ir", "Ir"], "cell": [[11.5329, 0.0, 0.0], [0.0, 11.5329, 0.0], [0.0, 0.0, 11.5329]], "positions": [[0.001142, 0.002503, 0.005775], [0.001142, 1.939316, 1.942588], [1.937954, 0.002503, 1.942588], [1.937954, 1.939316, 0.005775], [0.001142, 0.002503, 3.844449], [0.001142, 1.925054, 5.772225], [1.923692, 0.002503, 5.772225], [1.924071, 1.925432, 3.852395], [0.001142, 0.002503, 7.700001], [0.001142, 1.939316, 9.601863], [1.937954, 0.002503, 9.601863], [1.924071, 1.925432, 7.692055], [0.001142, 3.841177, 0.005775], [0.001142, 5.768953, 1.928326], [1.924071, 3.849123, 1.928704], [1.923692, 5.768953, 0.005775], [0.001142, 3.84349, 3.846762], [0.001142, 5.768953, 5.772225], [1.923167, 3.848051, 5.772225], [1.923167, 5.768953, 3.851323], [0.001142, 3.84349, 7.697689], [0.001142, 5.768953, 9.616125], [1.924071, 3.849123, 9.615746], [1.923167, 5.768953, 7.693128], [0.001142, 7.696729, 0.005775], [0.001142, 9.598591, 1.942588], [1.924071, 7.688783, 1.928704], [1.937954, 9.598591, 0.005775], [0.001142, 7.694417, 3.846762], [0.001142, 9.612853, 5.772225], [1.923167, 7.689856, 5.772225], [1.924071, 9.612474, 3.852395], [0.001142, 7.694417, 7.697689], [0.001142, 9.598591, 9.601863], [1.924071, 7.688783, 9.615746], [1.924071, 9.612474, 7.692055], [3.839816, 0.002503, 0.005775], [3.847762, 1.925432, 1.928704], [5.767592, 0.002503, 1.928326], [5.767592, 1.925054, 0.005775], [3.842128, 0.002503, 3.846762], [3.846689, 1.924529, 5.772225], [5.767592, 0.002503, 5.772225], [5.767592, 1.924529, 3.851323], [3.842128, 0.002503, 7.697689], [3.847762, 1.925432, 9.615746], [5.767592, 0.002503, 9.616125], [5.767592, 1.924529, 7.693128], [3.842128, 3.84349, 0.005775], [3.846689, 5.768953, 1.927801], [5.767592, 3.848051, 1.927801], [5.767592, 5.768953, 0.005775], [3.845898, 3.84726, 3.850532], [3.845506, 5.768953, 5.772225], [5.767592, 3.846867, 5.772225], [5.767592, 5.768953, 3.850139], [3.845898, 3.84726, 7.693919], [3.846689, 5.768953, 9.61665], [5.767592, 3.848051, 9.61665], [5.767592, 5.768953, 7.694311], [3.842128, 7.694417, 0.005775], [3.847762, 9.612474, 1.928704], [5.767592, 7.689856, 1.927801], [5.767592, 9.612853, 0.005775], [3.845898, 7.690647, 3.850532], [3.846689, 9.613378, 5.772225], [5.767592, 7.691039, 5.772225], [5.767592, 9.613378, 3.851323], [3.845898, 7.690647, 7.693919], [3.847762, 9.612474, 9.615746], [5.767592, 7.689856, 9.61665], [5.767592, 9.613378, 7.693128], [7.695368, 0.002503, 0.005775], [7.687422, 1.925432, 1.928704], [9.597229, 0.002503, 1.942588], [9.597229, 1.939316, 0.005775], [7.693055, 0.002503, 3.846762], [7.688494, 1.924529, 5.772225], [9.611491, 0.002503, 5.772225], [9.611113, 1.925432, 3.852395], [7.693055, 0.002503, 7.697689], [7.687422, 1.925432, 9.615746], [9.597229, 0.002503, 9.601863], [9.611113, 1.925432, 7.692055], [7.693055, 3.84349, 0.005775], [7.688494, 5.768953, 1.927801], [9.611113, 3.849123, 1.928704], [9.611491, 5.768953, 0.005775], [7.689285, 3.84726, 3.850532], [7.689678, 5.768953, 5.772225], [9.612016, 3.848051, 5.772225], [9.612016, 5.768953, 3.851323], [7.689285, 3.84726, 7.693919], [7.688494, 5.768953, 9.61665], [9.611113, 3.849123, 9.615746], [9.612016, 5.768953, 7.693128], [7.693055, 7.694417, 0.005775], [7.687422, 9.612474, 1.928704], [9.611113, 7.688783, 1.928704], [9.597229, 9.598591, 0.005775], [7.689285, 7.690647, 3.850532], [7.688494, 9.613378, 5.772225], [9.612016, 7.689856, 5.772225], [9.611113, 9.612474, 3.852395], [7.689285, 7.690647, 7.693919], [7.687422, 9.612474, 9.615746], [9.611113, 7.688783, 9.615746], [9.611113, 9.612474, 7.692055]]}, "relaxed_by_dft_angstrom": {"symbols": ["Pt", "Ir", "Ir", "Ir", "Ir", "Ir", "Ir", "Ir", "Ir", "Ir", "Ir", "Ir", "Ir", "Ir", "Ir", "Ir", "Ir", "Ir", "Ir", "Ir", "Ir", "Ir", "Ir", "Ir", "Ir", "Ir", "Ir", "Ir", "Ir", "Ir", "Ir", "Ir", "Ir", "Ir", "Ir", "Ir", "Ir", "Ir", "Ir", "Ir", "Ir", "Ir", "Ir", "Ir", "Ir", "Ir", "Ir", "Ir", "Ir", "Ir", "Ir", "Ir", "Ir", "Ir", "Ir", "Ir", "Ir", "Ir", "Ir", "Ir", "Ir", "Ir", "Ir", "Ir", "Ir", "Ir", "Ir", "Ir", "Ir", "Ir", "Ir", "Ir", "Ir", "Ir", "Ir", "Ir", "Ir", "Ir", "Ir", "Ir", "Ir", "Ir", "Ir", "Ir", "Ir", "Ir", "Ir", "Ir", "Ir", "Ir", "Ir", "Ir", "Ir", "Ir", "Ir", "Ir", "Ir", "Ir", "Ir", "Ir", "Ir", "Ir", "Ir", "Ir", "Ir", "Ir", "Ir", "Ir"], "cell": [[11.5329, 0.0, 0.0], [0.0, 11.5329, 0.0], [0.0, 0.0, 11.5329]], "positions": [[0.001142, 0.002503, 0.005775], [0.001142, 1.939316, 1.942588], [1.937954, 0.002503, 1.942588], [1.937954, 1.939316, 0.005775], [0.001142, 0.002503, 3.844449], [0.001142, 1.925054, 5.772225], [1.923692, 0.002503, 5.772225], [1.924071, 1.925432, 3.852395], [0.001142, 0.002503, 7.700001], [0.001142, 1.939316, 9.601863], [1.937954, 0.002503, 9.601863], [1.924071, 1.925432, 7.692055], [0.001142, 3.841177, 0.005775], [0.001142, 5.768953, 1.928326], [1.924071, 3.849123, 1.928704], [1.923692, 5.768953, 0.005775], [0.001142, 3.84349, 3.846762], [0.001142, 5.768953, 5.772225], [1.923167, 3.848051, 5.772225], [1.923167, 5.768953, 3.851323], [0.001142, 3.84349, 7.697689], [0.001142, 5.768953, 9.616125], [1.924071, 3.849123, 9.615746], [1.923167, 5.768953, 7.693128], [0.001142, 7.696729, 0.005775], [0.001142, 9.598591, 1.942588], [1.924071, 7.688783, 1.928704], [1.937954, 9.598591, 0.005775], [0.001142, 7.694417, 3.846762], [0.001142, 9.612853, 5.772225], [1.923167, 7.689856, 5.772225], [1.924071, 9.612474, 3.852395], [0.001142, 7.694417, 7.697689], [0.001142, 9.598591, 9.601863], [1.924071, 7.688783, 9.615746], [1.924071, 9.612474, 7.692055], [3.839816, 0.002503, 0.005775], [3.847762, 1.925432, 1.928704], [5.767592, 0.002503, 1.928326], [5.767592, 1.925054, 0.005775], [3.842128, 0.002503, 3.846762], [3.846689, 1.924529, 5.772225], [5.767592, 0.002503, 5.772225], [5.767592, 1.924529, 3.851323], [3.842128, 0.002503, 7.697689], [3.847762, 1.925432, 9.615746], [5.767592, 0.002503, 9.616125], [5.767592, 1.924529, 7.693128], [3.842128, 3.84349, 0.005775], [3.846689, 5.768953, 1.927801], [5.767592, 3.848051, 1.927801], [5.767592, 5.768953, 0.005775], [3.845898, 3.84726, 3.850532], [3.845506, 5.768953, 5.772225], [5.767592, 3.846867, 5.772225], [5.767592, 5.768953, 3.850139], [3.845898, 3.84726, 7.693919], [3.846689, 5.768953, 9.61665], [5.767592, 3.848051, 9.61665], [5.767592, 5.768953, 7.694311], [3.842128, 7.694417, 0.005775], [3.847762, 9.612474, 1.928704], [5.767592, 7.689856, 1.927801], [5.767592, 9.612853, 0.005775], [3.845898, 7.690647, 3.850532], [3.846689, 9.613378, 5.772225], [5.767592, 7.691039, 5.772225], [5.767592, 9.613378, 3.851323], [3.845898, 7.690647, 7.693919], [3.847762, 9.612474, 9.615746], [5.767592, 7.689856, 9.61665], [5.767592, 9.613378, 7.693128], [7.695368, 0.002503, 0.005775], [7.687422, 1.925432, 1.928704], [9.597229, 0.002503, 1.942588], [9.597229, 1.939316, 0.005775], [7.693055, 0.002503, 3.846762], [7.688494, 1.924529, 5.772225], [9.611491, 0.002503, 5.772225], [9.611113, 1.925432, 3.852395], [7.693055, 0.002503, 7.697689], [7.687422, 1.925432, 9.615746], [9.597229, 0.002503, 9.601863], [9.611113, 1.925432, 7.692055], [7.693055, 3.84349, 0.005775], [7.688494, 5.768953, 1.927801], [9.611113, 3.849123, 1.928704], [9.611491, 5.768953, 0.005775], [7.689285, 3.84726, 3.850532], [7.689678, 5.768953, 5.772225], [9.612016, 3.848051, 5.772225], [9.612016, 5.768953, 3.851323], [7.689285, 3.84726, 7.693919], [7.688494, 5.768953, 9.61665], [9.611113, 3.849123, 9.615746], [9.612016, 5.768953, 7.693128], [7.693055, 7.694417, 0.005775], [7.687422, 9.612474, 1.928704], [9.611113, 7.688783, 1.928704], [9.597229, 9.598591, 0.005775], [7.689285, 7.690647, 3.850532], [7.688494, 9.613378, 5.772225], [9.612016, 7.689856, 5.772225], [9.611113, 9.612474, 3.852395], [7.689285, 7.690647, 7.693919], [7.687422, 9.612474, 9.615746], [9.611113, 7.688783, 9.615746], [9.611113, 9.612474, 7.692055]]}}, {"cell": "clean Σ5(210) tilt boundary", "k_mesh": [4, 4, 2], "energy_eV": -1051473.5005912539, "stress_GPa": [[4.3526, 0.0093, -0.1325], [0.0093, 4.9771, -0.5506], [-0.1325, -0.5506, -0.8542]], "total_site_moment_bohr_magnetons": 0.0, "start_made_by": "relaxation in the learned potential PET-OMat", "start_angstrom": {"symbols": ["Ir", "Ir", "Ir", "Ir", "Ir", "Ir", "Ir", "Ir", "Ir", "Ir", "Ir", "Ir", "Ir", "Ir", "Ir", "Ir", "Ir", "Ir", "Ir", "Ir", "Ir", "Ir", "Ir", "Ir", "Ir", "Ir", "Ir", "Ir", "Ir", "Ir", "Ir", "Ir", "Ir", "Ir", "Ir", "Ir", "Ir", "Ir", "Ir", "Ir", "Ir", "Ir", "Ir", "Ir", "Ir", "Ir", "Ir", "Ir", "Ir", "Ir", "Ir", "Ir", "Ir", "Ir", "Ir", "Ir", "Ir", "Ir", "Ir", "Ir", "Ir", "Ir", "Ir", "Ir", "Ir", "Ir", "Ir", "Ir", "Ir", "Ir", "Ir", "Ir", "Ir", "Ir", "Ir", "Ir", "Ir", "Ir", "Ir", "Ir", "Ir", "Ir", "Ir", "Ir", "Ir", "Ir", "Ir", "Ir"], "cell": [[7.6886, 0.0, 0.0], [0.0, 8.596116, 0.0], [1.890114, -0.787977, 19.69206]], "positions": [[5.745089, 3.503248, 15.555771], [5.747424, 0.955729, 16.19717], [3.823644, 2.66085, 17.117439], [3.823365, 0.11737, 18.029207], [5.74536, 1.806899, 18.804414], [9.588914, -0.77176, 19.70333], [1.931605, 1.735617, 0.910186], [3.853599, 3.425146, 1.685393], [3.85332, 0.881667, 2.597161], [1.929541, 2.586787, 3.51743], [1.931875, 0.039269, 4.158829], [3.830864, 1.742707, 14.346239], [5.760221, 3.463011, 13.145209], [1.914911, 0.926556, 12.472252], [3.837182, 2.613787, 11.614304], [3.838353, 0.076797, 10.681749], [1.916332, 1.771258, 9.8573], [3.838612, 3.46572, 9.032851], [3.839782, 0.92873, 8.100296], [5.762053, 2.61596, 7.242348], [1.916743, 0.079505, 6.569391], [3.8461, 1.79981, 5.368361], [7.667239, 7.801306, 15.555771], [7.669574, 5.253787, 16.19717], [5.745794, 6.958908, 17.117439], [5.745515, 4.415428, 18.029207], [7.66751, 6.104957, 18.804414], [3.822464, 3.526299, 19.70333], [3.853755, 6.033675, 0.910186], [5.775749, 7.723204, 1.685393], [5.77547, 5.179725, 2.597161], [3.851691, 6.884845, 3.51743], [3.854025, 4.337327, 4.158829], [5.753014, 6.040765, 14.346239], [7.682371, 7.761069, 13.145209], [3.837061, 5.224614, 12.472252], [5.759332, 6.911845, 11.614304], [5.760503, 4.374855, 10.681749], [3.838482, 6.069316, 9.8573], [5.760762, 7.763778, 9.032851], [5.761932, 5.226788, 8.100296], [7.684203, 6.914018, 7.242348], [3.838893, 4.377563, 6.569391], [5.76825, 6.097868, 5.368361], [1.900789, 3.503248, 15.555771], [1.903124, 0.955729, 16.19717], [7.667944, 2.66085, 17.117439], [7.667665, 0.11737, 18.029207], [1.90106, 1.806899, 18.804414], [5.744614, -0.77176, 19.70333], [5.775905, 1.735617, 0.910186], [7.697899, 3.425146, 1.685393], [7.69762, 0.881667, 2.597161], [5.773841, 2.586787, 3.51743], [5.776175, 0.039269, 4.158829], [7.675164, 1.742707, 14.346239], [1.915921, 3.463011, 13.145209], [5.759211, 0.926556, 12.472252], [7.681482, 2.613787, 11.614304], [7.682653, 0.076797, 10.681749], [5.760632, 1.771258, 9.8573], [7.682912, 3.46572, 9.032851], [7.684082, 0.92873, 8.100296], [1.917753, 2.61596, 7.242348], [5.761043, 0.079505, 6.569391], [7.6904, 1.79981, 5.368361], [3.822939, 7.801306, 15.555771], [3.825274, 5.253787, 16.19717], [1.901494, 6.958908, 17.117439], [1.901215, 4.415428, 18.029207], [3.82321, 6.104957, 18.804414], [7.666764, 3.526299, 19.70333], [7.698055, 6.033675, 0.910186], [1.931449, 7.723204, 1.685393], [1.93117, 5.179725, 2.597161], [7.695991, 6.884845, 3.51743], [7.698325, 4.337327, 4.158829], [1.908714, 6.040765, 14.346239], [3.838071, 7.761069, 13.145209], [7.681361, 5.224614, 12.472252], [1.915032, 6.911845, 11.614304], [1.916203, 4.374855, 10.681749], [7.682782, 6.069316, 9.8573], [1.916462, 7.763778, 9.032851], [1.917632, 5.226788, 8.100296], [3.839903, 6.914018, 7.242348], [7.683193, 4.377563, 6.569391], [1.92395, 6.097868, 5.368361]]}, "relaxed_by_dft_angstrom": {"symbols": ["Ir", "Ir", "Ir", "Ir", "Ir", "Ir", "Ir", "Ir", "Ir", "Ir", "Ir", "Ir", "Ir", "Ir", "Ir", "Ir", "Ir", "Ir", "Ir", "Ir", "Ir", "Ir", "Ir", "Ir", "Ir", "Ir", "Ir", "Ir", "Ir", "Ir", "Ir", "Ir", "Ir", "Ir", "Ir", "Ir", "Ir", "Ir", "Ir", "Ir", "Ir", "Ir", "Ir", "Ir", "Ir", "Ir", "Ir", "Ir", "Ir", "Ir", "Ir", "Ir", "Ir", "Ir", "Ir", "Ir", "Ir", "Ir", "Ir", "Ir", "Ir", "Ir", "Ir", "Ir", "Ir", "Ir", "Ir", "Ir", "Ir", "Ir", "Ir", "Ir", "Ir", "Ir", "Ir", "Ir", "Ir", "Ir", "Ir", "Ir", "Ir", "Ir", "Ir", "Ir", "Ir", "Ir", "Ir", "Ir"], "cell": [[7.6886, 0.0, 0.0], [0.0, 8.596116, 0.0], [1.890114, -0.787977, 19.69206]], "positions": [[5.74507, 3.507151, 15.552543], [5.747005, 0.956034, 16.211395], [3.823816, 2.675228, 17.130633], [3.823173, 0.119091, 18.03017], [5.745044, 1.812595, 18.803664], [9.588914, -0.771759, 19.70333], [1.93192, 1.729922, 0.910936], [3.853791, 3.423425, 1.68443], [3.853148, 0.867288, 2.583967], [1.929959, 2.586482, 3.503205], [1.931894, 0.035366, 4.162057], [3.831095, 1.735178, 14.336162], [5.760134, 3.450643, 13.148311], [1.9144, 0.919624, 12.457436], [3.837119, 2.622709, 11.604818], [3.838188, 0.066675, 10.683471], [1.916332, 1.771258, 9.8573], [3.838776, 3.475842, 9.031129], [3.839846, 0.919807, 8.109782], [5.762564, 2.622892, 7.257164], [1.91683, 0.091873, 6.566289], [3.84587, 1.807338, 5.378438], [7.66722, 7.805209, 15.552543], [7.669155, 5.254092, 16.211395], [5.745966, 6.973286, 17.130633], [5.745323, 4.417149, 18.03017], [7.667194, 6.110653, 18.803664], [3.822464, 3.526299, 19.70333], [3.85407, 6.02798, 0.910936], [5.775941, 7.721483, 1.68443], [5.775298, 5.165346, 2.583967], [3.852109, 6.88454, 3.503205], [3.854044, 4.333424, 4.162057], [5.753245, 6.033236, 14.336162], [7.682284, 7.748701, 13.148311], [3.83655, 5.217682, 12.457436], [5.759269, 6.920767, 11.604818], [5.760338, 4.364733, 10.683471], [3.838482, 6.069316, 9.8573], [5.760926, 7.7739, 9.031129], [5.761996, 5.217865, 8.109782], [7.684714, 6.92095, 7.257164], [3.83898, 4.389931, 6.566289], [5.76802, 6.105396, 5.378438], [1.90077, 3.507151, 15.552543], [1.902705, 0.956034, 16.211395], [7.668116, 2.675228, 17.130633], [7.667473, 0.119091, 18.03017], [1.900744, 1.812595, 18.803664], [5.744614, -0.771759, 19.70333], [5.77622, 1.729922, 0.910936], [7.698091, 3.423425, 1.68443], [7.697448, 0.867288, 2.583967], [5.774259, 2.586482, 3.503205], [5.776194, 0.035366, 4.162057], [7.675395, 1.735178, 14.336162], [1.915834, 3.450643, 13.148311], [5.7587, 0.919624, 12.457436], [7.681419, 2.622709, 11.604818], [7.682488, 0.066675, 10.683471], [5.760632, 1.771258, 9.8573], [7.683076, 3.475842, 9.031129], [7.684146, 0.919807, 8.109782], [1.918264, 2.622892, 7.257164], [5.76113, 0.091873, 6.566289], [7.69017, 1.807338, 5.378438], [3.82292, 7.805209, 15.552543], [3.824855, 5.254092, 16.211395], [1.901666, 6.973286, 17.130633], [1.901023, 4.417149, 18.03017], [3.822894, 6.110653, 18.803664], [7.666764, 3.526299, 19.70333], [7.69837, 6.02798, 0.910936], [1.931641, 7.721483, 1.68443], [1.930998, 5.165346, 2.583967], [7.696409, 6.88454, 3.503205], [7.698344, 4.333424, 4.162057], [1.908945, 6.033236, 14.336162], [3.837984, 7.748701, 13.148311], [7.68085, 5.217682, 12.457436], [1.914969, 6.920767, 11.604818], [1.916038, 4.364733, 10.683471], [7.682782, 6.069316, 9.8573], [1.916626, 7.7739, 9.031129], [1.917696, 5.217865, 8.109782], [3.840414, 6.92095, 7.257164], [7.68328, 4.389931, 6.566289], [1.92372, 6.105396, 5.378438]]}}, {"cell": "Σ5(210) tilt boundary with one Pt", "site": "in place of one Ir, 0.0 Å from site 3, 12 neighbours at 2.81–2.95 Å and the next at 3.84", "energy_from_the_grain_eV": -0.493, "k_mesh": [4, 4, 2], "energy_eV": -1052061.80620391, "stress_GPa": [[4.0955, 0.008, -0.1366], [0.008, 4.6216, -0.4952], [-0.1366, -0.4952, -1.2888]], "total_site_moment_bohr_magnetons": 0.0, "start_made_by": "relaxation in the learned potential PET-OMat", "start_angstrom": {"symbols": ["Ir", "Ir", "Ir", "Ir", "Ir", "Ir", "Ir", "Ir", "Ir", "Ir", "Ir", "Ir", "Ir", "Ir", "Ir", "Ir", "Ir", "Ir", "Ir", "Ir", "Ir", "Ir", "Ir", "Ir", "Ir", "Ir", "Ir", "Ir", "Ir", "Ir", "Ir", "Ir", "Ir", "Ir", "Ir", "Ir", "Ir", "Ir", "Ir", "Ir", "Ir", "Ir", "Ir", "Ir", "Ir", "Ir", "Ir", "Ir", "Ir", "Ir", "Ir", "Ir", "Ir", "Ir", "Ir", "Ir", "Ir", "Ir", "Ir", "Ir", "Ir", "Ir", "Ir", "Ir", "Ir", "Ir", "Ir", "Ir", "Ir", "Ir", "Ir", "Ir", "Ir", "Ir", "Ir", "Ir", "Ir", "Ir", "Ir", "Ir", "Ir", "Ir", "Ir", "Ir", "Ir", "Ir", "Ir", "Pt"], "cell": [[7.6886, 0.0, 0.0], [0.0, 8.596116, 0.0], [1.890114, -0.787977, 19.69206]], "positions": [[5.745918, 3.517486, 15.556447], [5.74816, 0.965205, 16.217005], [3.825326, 2.685235, 17.136657], [3.824899, 0.129865, 18.033184], [5.747214, 1.821673, 18.806969], [9.589677, -0.761659, 19.70766], [1.933602, 1.739243, 0.913311], [3.85581, 3.435439, 1.685305], [3.857642, 0.882145, 2.588475], [1.931332, 2.604236, 3.506571], [1.933244, 0.066284, 4.165418], [3.830229, 1.73679, 14.337352], [5.757735, 3.441127, 13.154778], [1.912307, 0.910959, 12.468623], [3.835819, 2.612184, 11.613869], [3.837288, 0.057749, 10.690361], [1.914444, 1.761258, 9.866693], [3.837889, 3.468035, 9.043679], [3.8407, 0.915344, 8.116847], [5.760574, 2.619403, 7.269758], [1.914695, 0.097239, 6.571783], [3.845365, 1.811166, 5.380813], [7.668917, 7.815731, 15.557055], [7.670638, 5.263449, 16.217733], [5.747221, 6.982977, 17.135559], [5.747283, 4.427783, 18.031694], [7.668774, 6.121406, 18.806286], [3.823796, 3.533912, 19.701718], [3.854499, 6.038938, 0.908517], [5.777768, 7.73161, 1.689575], [5.77661, 5.172029, 2.580662], [3.865799, 6.902575, 3.477503], [3.864225, 4.346573, 4.166952], [5.752301, 6.036194, 14.33996], [7.680873, 7.740745, 13.154538], [3.834509, 5.209758, 12.471263], [5.757385, 6.911862, 11.61731], [5.758484, 4.355999, 10.694134], [3.835909, 6.060141, 9.872449], [5.759029, 7.764739, 9.040035], [5.760452, 5.20789, 8.122898], [7.673379, 6.920365, 7.295364], [3.845278, 4.379522, 6.571119], [5.766929, 6.110582, 5.382], [1.903073, 3.519227, 15.556448], [1.904766, 0.965713, 16.217001], [7.669945, 2.683909, 17.133506], [7.669335, 0.129343, 18.033155], [1.901964, 1.82169, 18.807012], [5.746824, -0.761616, 19.707712], [5.777918, 1.741174, 0.910077], [7.699353, 3.435366, 1.685265], [7.696218, 0.881914, 2.588473], [5.775977, 2.600835, 3.504942], [5.777782, 0.050685, 4.167425], [7.674787, 1.737356, 14.340858], [1.913486, 3.438122, 13.154031], [5.757233, 0.911503, 12.468404], [7.679387, 2.612627, 11.614097], [7.679562, 0.057832, 10.690461], [5.758874, 1.76212, 9.869873], [7.680506, 3.468265, 9.043356], [7.679848, 0.91539, 8.116952], [1.916483, 2.621526, 7.268885], [5.758768, 0.082947, 6.571028], [7.689581, 1.810735, 5.381037], [3.824287, 7.815895, 15.557023], [3.826707, 5.263844, 16.216964], [1.903857, 6.982723, 17.135605], [1.90255, 4.427876, 18.032474], [3.824743, 6.122608, 18.808723], [7.668104, 3.53571, 19.70437], [7.701092, 6.03892, 0.90849], [1.93321, 7.730357, 1.69701], [1.932513, 5.158346, 2.56619], [7.685887, 6.902772, 3.477491], [7.690465, 4.346819, 4.16705], [1.908151, 6.036368, 14.342138], [3.834588, 7.740786, 13.154359], [7.679195, 5.209977, 12.471694], [1.913292, 6.914251, 11.613045], [1.914178, 4.354989, 10.698], [7.681538, 6.060241, 9.87266], [1.914776, 7.763607, 9.032479], [1.915913, 5.193313, 8.140728], [3.847489, 6.920245, 7.295173], [7.672923, 4.379575, 6.570981], [1.923812, 6.10887, 5.377232]]}, "relaxed_by_dft_angstrom": {"symbols": ["Ir", "Ir", "Ir", "Ir", "Ir", "Ir", "Ir", "Ir", "Ir", "Ir", "Ir", "Ir", "Ir", "Ir", "Ir", "Ir", "Ir", "Ir", "Ir", "Ir", "Ir", "Ir", "Ir", "Ir", "Ir", "Ir", "Ir", "Ir", "Ir", "Ir", "Ir", "Ir", "Ir", "Ir", "Ir", "Ir", "Ir", "Ir", "Ir", "Ir", "Ir", "Ir", "Ir", "Ir", "Ir", "Ir", "Ir", "Ir", "Ir", "Ir", "Ir", "Ir", "Ir", "Ir", "Ir", "Ir", "Ir", "Ir", "Ir", "Ir", "Ir", "Ir", "Ir", "Ir", "Ir", "Ir", "Ir", "Ir", "Ir", "Ir", "Ir", "Ir", "Ir", "Ir", "Ir", "Ir", "Ir", "Ir", "Ir", "Ir", "Ir", "Ir", "Ir", "Ir", "Ir", "Ir", "Ir", "Pt"], "cell": [[7.6886, 0.0, 0.0], [0.0, 8.596116, 0.0], [1.890114, -0.787977, 19.69206]], "positions": [[5.745318, 3.519503, 15.558469], [5.746242, 0.966581, 16.216307], [3.823549, 2.689154, 17.138166], [3.823635, 0.134085, 18.033551], [5.745919, 1.824746, 18.807933], [9.588706, -0.759297, 19.70757], [1.932282, 1.742823, 0.914219], [3.854012, 3.439102, 1.686439], [3.856594, 0.884456, 2.587331], [1.930192, 2.605347, 3.505281], [1.932328, 0.07408, 4.165152], [3.829676, 1.731656, 14.329165], [5.758821, 3.4387, 13.157347], [1.913303, 0.909684, 12.468648], [3.837299, 2.609748, 11.615758], [3.838897, 0.054429, 10.691397], [1.915543, 1.757976, 9.865835], [3.837986, 3.464301, 9.043707], [3.841305, 0.91241, 8.11918], [5.761874, 2.619012, 7.265343], [1.916204, 0.093882, 6.572175], [3.846973, 1.805132, 5.375753], [7.668363, 7.817643, 15.558435], [7.668646, 5.265362, 16.216823], [5.745711, 6.986092, 17.137007], [5.746367, 4.430914, 18.033075], [7.667418, 6.12363, 18.808512], [3.822948, 3.537442, 19.702891], [3.853193, 6.042506, 0.911163], [5.776312, 7.735486, 1.694474], [5.77547, 5.175934, 2.580383], [3.865786, 6.902819, 3.481228], [3.865478, 4.34595, 4.169247], [5.753799, 6.033252, 14.335722], [7.681508, 7.738793, 13.155391], [3.836879, 5.208238, 12.469032], [5.758785, 6.909981, 11.615332], [5.759688, 4.35313, 10.694964], [3.836064, 6.057636, 9.869981], [5.760013, 7.760177, 9.036864], [5.761435, 5.205362, 8.126276], [7.673306, 6.916473, 7.291562], [3.848193, 4.374255, 6.572341], [5.76861, 6.113825, 5.380685], [1.901347, 3.522967, 15.558535], [1.903921, 0.967476, 16.2167], [7.668929, 2.687155, 17.135567], [7.667774, 0.133071, 18.03331], [1.900734, 1.824628, 18.808288], [5.745641, -0.759171, 19.707663], [5.776713, 1.745937, 0.910228], [7.698677, 3.438862, 1.686517], [7.694683, 0.884361, 2.587687], [5.774639, 2.603649, 3.505755], [5.776311, 0.056525, 4.167602], [7.677661, 1.733292, 14.334031], [1.915487, 3.434653, 13.155823], [5.758491, 0.910857, 12.466647], [7.679821, 2.610043, 11.616032], [7.680471, 0.05443, 10.690791], [5.759959, 1.760678, 9.867957], [7.68243, 3.464497, 9.04371], [7.681467, 0.912442, 8.119294], [1.917688, 2.618089, 7.266082], [5.760569, 0.083533, 6.572665], [7.690155, 1.804938, 5.375392], [3.822966, 7.818388, 15.557936], [3.825655, 5.265546, 16.21642], [1.902626, 6.985344, 17.137132], [1.900756, 4.431248, 18.034298], [3.823488, 6.124984, 18.810391], [7.667141, 3.539542, 19.704954], [7.700048, 6.042487, 0.911012], [1.932041, 7.73336, 1.697707], [1.931311, 5.164904, 2.573754], [7.683196, 6.902854, 3.481464], [7.687015, 4.346212, 4.169015], [1.909175, 6.033485, 14.338641], [3.837065, 7.737524, 13.15517], [7.679191, 5.208313, 12.469671], [1.914095, 6.91046, 11.614217], [1.9153, 4.351272, 10.698954], [7.683748, 6.057569, 9.870131], [1.916054, 7.760146, 9.034128], [1.917055, 5.192295, 8.138283], [3.850635, 6.916466, 7.291332], [7.673369, 4.374012, 6.572049], [1.924742, 6.104214, 5.36671]]}}, {"cell": "Σ5(210) tilt boundary with one Pt", "site": "in place of one Ir, 0.1 Å from site 4, 11 neighbours at 2.66–2.82 Å and the next at 3.70", "energy_from_the_grain_eV": -0.191, "k_mesh": [4, 4, 2], "energy_eV": -1052061.5047084885, "stress_GPa": [[4.119, 0.0101, -0.1298], [0.0101, 4.7428, -0.4581], [-0.1298, -0.4581, -1.204]], "total_site_moment_bohr_magnetons": 0.0, "start_made_by": "relaxation in the learned potential PET-OMat", "start_angstrom": {"symbols": ["Ir", "Ir", "Ir", "Ir", "Ir", "Ir", "Ir", "Ir", "Ir", "Ir", "Ir", "Ir", "Ir", "Ir", "Ir", "Ir", "Ir", "Ir", "Ir", "Ir", "Ir", "Ir", "Ir", "Ir", "Ir", "Ir", "Ir", "Ir", "Ir", "Ir", "Ir", "Ir", "Ir", "Ir", "Ir", "Ir", "Ir", "Ir", "Ir", "Ir", "Ir", "Ir", "Ir", "Ir", "Ir", "Pt", "Ir", "Ir", "Ir", "Ir", "Ir", "Ir", "Ir", "Ir", "Ir", "Ir", "Ir", "Ir", "Ir", "Ir", "Ir", "Ir", "Ir", "Ir", "Ir", "Ir", "Ir", "Ir", "Ir", "Ir", "Ir", "Ir", "Ir", "Ir", "Ir", "Ir", "Ir", "Ir", "Ir", "Ir", "Ir", "Ir", "Ir", "Ir", "Ir", "Ir", "Ir", "Ir"], "cell": [[7.6886, 0.0, 0.0], [0.0, 8.596116, 0.0], [1.890114, -0.787977, 19.69206]], "positions": [[5.746656, 3.500966, 15.559334], [5.747694, 0.9584, 16.216436], [3.821718, 2.686903, 17.147795], [3.828094, 0.116789, 18.040219], [5.74642, 1.813946, 18.809047], [9.589944, -0.766635, 19.705526], [1.934211, 1.733154, 0.919797], [3.855131, 3.426857, 1.692623], [3.854364, 0.871912, 2.596268], [1.931663, 2.590619, 3.514523], [1.932145, 0.039256, 4.167824], [3.862624, 1.752644, 14.297089], [5.758055, 3.452845, 13.150161], [1.912953, 0.91816, 12.453557], [3.835403, 2.62537, 11.605837], [3.836292, 0.069033, 10.683607], [1.914944, 1.774143, 9.857526], [3.837615, 3.479708, 9.035326], [3.838409, 0.922612, 8.11232], [5.761161, 2.62563, 7.261934], [1.914614, 0.092831, 6.571211], [3.844898, 1.810602, 5.385912], [7.639238, 7.783196, 15.558274], [7.665102, 5.250141, 16.223438], [5.747561, 6.969235, 17.152116], [5.746925, 4.407783, 18.036945], [7.669573, 6.109551, 18.814075], [3.822984, 3.528684, 19.715522], [3.855453, 6.031258, 0.9196], [5.774669, 7.726405, 1.689899], [5.775299, 5.170432, 2.593505], [3.853432, 6.888686, 3.510471], [3.855198, 4.337056, 4.168874], [5.751402, 6.046495, 14.356863], [7.683765, 7.762544, 13.154723], [3.836797, 5.223314, 12.467791], [5.757892, 6.92532, 11.609698], [5.758565, 4.368491, 10.690215], [3.837185, 6.071658, 9.866152], [5.759406, 7.775866, 9.035344], [5.760778, 5.219859, 8.116018], [7.683342, 6.921869, 7.263638], [3.836715, 4.393921, 6.571429], [5.76758, 6.109394, 5.386095], [1.901391, 3.544658, 15.550552], [1.905136, 0.951205, 16.153903], [7.672729, 2.685904, 17.147462], [7.664738, 0.116405, 18.041053], [1.902114, 1.818741, 18.837497], [5.745788, -0.764304, 19.708699], [5.776751, 1.733275, 0.920134], [7.699348, 3.426348, 1.698196], [7.698872, 0.869413, 2.591565], [5.775179, 2.590692, 3.51455], [5.778462, 0.039453, 4.167805], [7.644719, 1.753624, 14.30115], [1.914139, 3.438963, 13.152411], [5.757509, 0.918479, 12.450249], [7.68058, 2.625695, 11.606133], [7.681231, 0.06914, 10.684099], [5.759008, 1.772883, 9.856816], [7.681127, 3.479487, 9.036598], [7.682745, 0.92258, 8.112981], [1.916765, 2.62535, 7.262459], [5.759323, 0.092482, 6.571226], [7.689257, 1.811133, 5.386532], [3.854291, 7.781278, 15.558393], [3.831495, 5.249242, 16.223177], [1.903254, 6.965469, 17.13418], [1.902334, 4.417256, 18.043515], [3.823519, 6.109454, 18.814073], [7.668328, 3.528733, 19.715628], [7.699708, 6.032794, 0.925642], [1.935793, 7.726447, 1.689668], [1.933532, 5.170341, 2.593226], [7.697734, 6.890098, 3.513009], [7.699692, 4.340825, 4.166471], [1.907709, 6.027507, 14.356768], [3.832527, 7.762791, 13.154237], [7.677451, 5.223427, 12.468136], [1.913594, 6.924992, 11.609999], [1.914587, 4.368127, 10.692351], [7.680982, 6.071664, 9.866364], [1.915059, 7.774741, 9.034374], [1.916028, 5.219204, 8.118189], [3.838851, 6.922577, 7.263646], [7.681521, 4.391374, 6.571384], [1.922087, 6.109071, 5.386689]]}, "relaxed_by_dft_angstrom": {"symbols": ["Ir", "Ir", "Ir", "Ir", "Ir", "Ir", "Ir", "Ir", "Ir", "Ir", "Ir", "Ir", "Ir", "Ir", "Ir", "Ir", "Ir", "Ir", "Ir", "Ir", "Ir", "Ir", "Ir", "Ir", "Ir", "Ir", "Ir", "Ir", "Ir", "Ir", "Ir", "Ir", "Ir", "Ir", "Ir", "Ir", "Ir", "Ir", "Ir", "Ir", "Ir", "Ir", "Ir", "Ir", "Ir", "Pt", "Ir", "Ir", "Ir", "Ir", "Ir", "Ir", "Ir", "Ir", "Ir", "Ir", "Ir", "Ir", "Ir", "Ir", "Ir", "Ir", "Ir", "Ir", "Ir", "Ir", "Ir", "Ir", "Ir", "Ir", "Ir", "Ir", "Ir", "Ir", "Ir", "Ir", "Ir", "Ir", "Ir", "Ir", "Ir", "Ir", "Ir", "Ir", "Ir", "Ir", "Ir", "Ir"], "cell": [[7.6886, 0.0, 0.0], [0.0, 8.596116, 0.0], [1.890114, -0.787977, 19.69206]], "positions": [[5.745844, 3.5011, 15.560869], [5.746996, 0.955956, 16.218078], [3.822055, 2.685642, 17.146817], [3.828489, 0.113543, 18.039158], [5.745212, 1.815215, 18.813683], [9.589322, -0.767975, 19.707639], [1.93137, 1.732366, 0.918335], [3.854055, 3.425537, 1.692406], [3.85341, 0.871122, 2.59452], [1.931389, 2.588443, 3.513877], [1.932773, 0.036722, 4.168663], [3.865613, 1.749534, 14.300298], [5.759316, 3.454998, 13.151012], [1.914111, 0.920257, 12.453083], [3.837256, 2.627219, 11.60674], [3.837082, 0.070532, 10.683418], [1.91614, 1.775967, 9.857213], [3.838684, 3.480924, 9.035869], [3.83885, 0.925071, 8.110591], [5.761597, 2.627568, 7.261298], [1.915093, 0.095309, 6.571723], [3.845928, 1.810076, 5.384947], [7.632818, 7.778446, 15.558665], [7.66649, 5.248433, 16.219526], [5.746369, 6.966602, 17.155254], [5.745656, 4.404854, 18.035495], [7.668573, 6.106079, 18.815459], [3.822847, 3.528401, 19.716675], [3.854462, 6.030628, 0.919723], [5.773379, 7.72585, 1.68951], [5.774233, 5.17022, 2.594774], [3.852553, 6.885809, 3.510934], [3.854143, 4.334984, 4.170675], [5.751917, 6.047565, 14.366868], [7.68767, 7.765681, 13.1546], [3.836558, 5.224097, 12.465494], [5.75889, 6.928391, 11.608174], [5.759632, 4.371194, 10.691529], [3.838012, 6.074054, 9.864691], [5.760345, 7.777465, 9.034462], [5.761963, 5.221725, 8.116699], [7.684564, 6.923552, 7.26241], [3.838982, 4.395568, 6.572969], [5.769989, 6.109063, 5.384168], [1.900323, 3.545701, 15.550992], [1.903942, 0.950885, 16.157527], [7.670456, 2.684957, 17.146806], [7.662613, 0.113316, 18.039772], [1.900918, 1.815319, 18.834536], [5.744785, -0.764182, 19.708679], [5.777408, 1.732441, 0.918535], [7.69841, 3.426741, 1.699142], [7.697868, 0.868064, 2.590585], [5.773256, 2.58908, 3.51384], [5.776387, 0.037836, 4.168377], [7.643065, 1.751427, 14.303831], [1.915321, 3.441527, 13.151416], [5.758294, 0.92145, 12.44978], [7.680127, 2.627388, 11.606235], [7.682574, 0.070553, 10.683866], [5.759662, 1.774567, 9.856441], [7.68212, 3.479983, 9.03744], [7.68394, 0.925622, 8.112301], [1.918244, 2.627524, 7.262075], [5.76154, 0.094782, 6.571971], [7.690061, 1.811379, 5.38974], [3.859042, 7.777264, 15.558791], [3.827522, 5.247691, 16.219093], [1.901882, 6.96475, 17.133377], [1.901307, 4.416858, 18.045253], [3.822218, 6.106032, 18.815163], [7.667003, 3.528188, 19.716685], [7.698781, 6.032287, 0.926001], [1.934921, 7.726273, 1.689404], [1.932745, 5.17032, 2.594676], [7.69631, 6.888723, 3.513791], [7.699395, 4.339857, 4.167569], [1.908773, 6.027263, 14.348863], [3.831592, 7.765116, 13.153933], [7.679859, 5.224293, 12.466084], [1.914292, 6.926411, 11.609967], [1.915635, 4.370269, 10.691043], [7.681947, 6.073976, 9.865437], [1.916093, 7.774976, 9.033761], [1.916419, 5.220846, 8.117585], [3.839583, 6.924419, 7.261988], [7.681706, 4.392265, 6.572707], [1.921885, 6.107697, 5.381695]]}}, {"cell": "Σ5(210) tilt boundary with one Pt", "site": "in place of one Ir, 0.1 Å from site 5, 11 neighbours at 2.65–2.84 Å and the next at 3.69", "energy_from_the_grain_eV": -0.151, "k_mesh": [4, 4, 2], "energy_eV": -1052061.4643962611, "stress_GPa": [[4.1531, 0.007, -0.1288], [0.007, 4.7383, -0.512], [-0.1288, -0.512, -1.2284]], "total_site_moment_bohr_magnetons": 0.0, "start_made_by": "relaxation in the learned potential PET-OMat", "start_angstrom": {"symbols": ["Ir", "Ir", "Ir", "Ir", "Ir", "Ir", "Ir", "Ir", "Ir", "Ir", "Ir", "Ir", "Ir", "Ir", "Ir", "Ir", "Ir", "Ir", "Ir", "Ir", "Ir", "Ir", "Ir", "Ir", "Ir", "Ir", "Ir", "Ir", "Ir", "Ir", "Ir", "Ir", "Ir", "Ir", "Ir", "Ir", "Ir", "Ir", "Ir", "Ir", "Ir", "Ir", "Ir", "Ir", "Ir", "Ir", "Ir", "Ir", "Ir", "Ir", "Ir", "Ir", "Ir", "Ir", "Ir", "Ir", "Ir", "Ir", "Ir", "Ir", "Ir", "Ir", "Ir", "Pt", "Ir", "Ir", "Ir", "Ir", "Ir", "Ir", "Ir", "Ir", "Ir", "Ir", "Ir", "Ir", "Ir", "Ir", "Ir", "Ir", "Ir", "Ir", "Ir", "Ir", "Ir", "Ir", "Ir", "Ir"], "cell": [[7.6886, 0.0, 0.0], [0.0, 8.596116, 0.0], [1.890114, -0.787977, 19.69206]], "positions": [[5.746626, 3.507897, 15.559222], [5.74848, 0.957136, 16.218718], [3.825267, 2.676118, 17.136195], [3.824895, 0.119436, 18.036067], [5.746625, 1.81323, 18.808033], [9.58981, -0.772044, 19.708735], [1.933534, 1.730078, 0.911769], [3.855303, 3.425605, 1.685162], [3.854882, 0.869258, 2.586982], [1.931845, 2.593432, 3.498747], [1.933655, 0.051401, 4.163894], [3.828773, 1.738301, 14.349032], [5.757621, 3.454341, 13.157106], [1.912581, 0.924394, 12.472055], [3.835871, 2.626318, 11.613402], [3.835848, 0.072254, 10.694777], [1.914313, 1.767602, 9.896759], [3.840701, 3.483587, 9.041184], [3.833646, 0.915311, 8.125404], [5.76044, 2.626086, 7.264659], [1.913957, 0.059634, 6.565151], [3.873803, 1.788603, 5.337054], [7.668428, 7.806551, 15.559319], [7.670453, 5.255689, 16.218215], [5.747662, 6.973021, 17.136522], [5.747094, 4.418621, 18.035256], [7.669022, 6.111396, 18.81036], [3.823858, 3.528506, 19.706763], [3.85594, 6.029415, 0.918643], [5.777685, 7.721851, 1.692201], [5.776914, 5.1644, 2.588135], [3.854894, 6.883222, 3.512516], [3.853412, 4.324707, 4.169083], [5.75217, 6.036933, 14.343526], [7.679191, 7.75115, 13.156605], [3.837817, 5.219406, 12.46241], [5.757321, 6.923829, 11.614574], [5.758229, 4.364822, 10.688112], [3.836438, 6.076054, 9.868], [5.759196, 7.790408, 9.038817], [5.760223, 5.229499, 8.12962], [7.67706, 6.930646, 7.271084], [3.863259, 4.418477, 6.571136], [5.765898, 6.105651, 5.396747], [1.902382, 3.50831, 15.557985], [1.904343, 0.957422, 16.219401], [7.669947, 2.67608, 17.136148], [7.669239, 0.119273, 18.035612], [1.90262, 1.81319, 18.808091], [5.746574, -0.772036, 19.70862], [5.778002, 1.731182, 0.911], [7.700007, 3.425529, 1.685562], [7.698922, 0.86903, 2.587465], [5.77636, 2.593379, 3.49572], [5.777203, 0.037991, 4.165793], [7.675365, 1.738117, 14.349609], [1.913491, 3.458901, 13.154517], [5.756883, 0.922577, 12.467122], [7.679237, 2.62654, 11.613921], [7.681027, 0.072309, 10.69518], [5.758808, 1.775592, 9.863696], [7.676476, 3.484249, 9.042145], [7.687156, 0.91652, 8.125557], [1.91756, 2.638289, 7.190476], [5.759535, 0.103779, 6.5744], [7.663846, 1.787404, 5.340074], [3.824713, 7.806458, 15.559444], [3.826835, 5.25591, 16.218562], [1.903366, 6.972694, 17.135995], [1.902809, 4.418451, 18.035041], [3.824606, 6.111736, 18.811626], [7.668251, 3.527623, 19.707346], [7.699943, 6.029386, 0.918622], [1.933264, 7.721461, 1.692361], [1.932647, 5.164201, 2.589307], [7.696499, 6.883143, 3.512593], [7.702621, 4.325154, 4.16955], [1.907782, 6.037591, 14.346206], [3.836155, 7.751173, 13.156352], [7.67584, 5.21964, 12.462964], [1.913142, 6.920712, 11.62051], [1.914117, 4.365778, 10.683787], [7.680776, 6.076027, 9.86821], [1.914455, 7.779704, 9.044086], [1.915967, 5.230397, 8.114381], [3.84441, 6.931308, 7.27082], [7.654542, 4.417256, 6.570973], [1.922529, 6.124275, 5.401183]]}, "relaxed_by_dft_angstrom": {"symbols": ["Ir", "Ir", "Ir", "Ir", "Ir", "Ir", "Ir", "Ir", "Ir", "Ir", "Ir", "Ir", "Ir", "Ir", "Ir", "Ir", "Ir", "Ir", "Ir", "Ir", "Ir", "Ir", "Ir", "Ir", "Ir", "Ir", "Ir", "Ir", "Ir", "Ir", "Ir", "Ir", "Ir", "Ir", "Ir", "Ir", "Ir", "Ir", "Ir", "Ir", "Ir", "Ir", "Ir", "Ir", "Ir", "Ir", "Ir", "Ir", "Ir", "Ir", "Ir", "Ir", "Ir", "Ir", "Ir", "Ir", "Ir", "Ir", "Ir", "Ir", "Ir", "Ir", "Ir", "Pt", "Ir", "Ir", "Ir", "Ir", "Ir", "Ir", "Ir", "Ir", "Ir", "Ir", "Ir", "Ir", "Ir", "Ir", "Ir", "Ir", "Ir", "Ir", "Ir", "Ir", "Ir", "Ir", "Ir", "Ir"], "cell": [[7.6886, 0.0, 0.0], [0.0, 8.596116, 0.0], [1.890114, -0.787977, 19.69206]], "positions": [[5.745998, 3.506141, 15.559933], [5.747626, 0.956053, 16.217931], [3.824363, 2.674901, 17.135951], [3.823743, 0.118484, 18.037163], [5.745239, 1.812376, 18.807233], [9.589076, -0.771965, 19.708639], [1.932561, 1.730641, 0.912988], [3.853892, 3.426164, 1.685355], [3.853914, 0.869263, 2.58653], [1.930485, 2.592581, 3.50123], [1.932823, 0.049733, 4.162989], [3.829134, 1.735914, 14.351534], [5.759198, 3.454726, 13.157048], [1.913884, 0.926168, 12.467275], [3.835632, 2.628145, 11.610893], [3.836917, 0.072229, 10.696373], [1.915057, 1.768791, 9.892977], [3.844354, 3.484989, 9.040332], [3.836087, 0.917232, 8.124516], [5.761529, 2.627735, 7.261764], [1.914932, 0.060352, 6.567336], [3.876389, 1.785898, 5.336494], [7.668438, 7.803815, 15.560707], [7.668777, 5.253726, 16.218996], [5.746547, 6.973262, 17.137061], [5.745871, 4.417712, 18.035531], [7.66758, 6.11073, 18.811314], [3.82303, 3.528375, 19.707143], [3.854757, 6.028871, 0.918258], [5.77631, 7.72145, 1.693941], [5.775917, 5.16459, 2.588203], [3.853127, 6.883363, 3.510194], [3.850866, 4.324027, 4.169523], [5.75286, 6.0338, 14.343079], [7.680026, 7.751419, 13.158323], [3.837509, 5.219769, 12.462208], [5.758516, 6.923179, 11.615642], [5.759306, 4.3659, 10.68785], [3.837374, 6.078448, 9.868441], [5.7603, 7.791903, 9.039624], [5.761415, 5.232165, 8.130257], [7.680853, 6.931105, 7.268018], [3.866541, 4.420563, 6.570391], [5.766722, 6.112888, 5.403426], [1.901257, 3.506409, 15.559448], [1.902826, 0.956298, 16.218262], [7.668557, 2.676071, 17.136811], [7.66795, 0.118279, 18.036392], [1.90167, 1.812331, 18.807431], [5.745587, -0.771864, 19.708411], [5.776859, 1.732084, 0.911322], [7.69914, 3.425956, 1.685356], [7.697775, 0.868952, 2.586695], [5.775058, 2.593104, 3.496861], [5.776567, 0.043424, 4.165145], [7.676717, 1.735367, 14.348341], [1.914984, 3.459139, 13.155777], [5.757687, 0.925204, 12.465137], [7.681173, 2.627908, 11.611447], [7.681948, 0.072365, 10.696501], [5.759598, 1.774401, 9.865864], [7.675396, 3.485033, 9.041037], [7.686146, 0.918104, 8.124553], [1.918692, 2.640487, 7.192866], [5.760459, 0.097237, 6.575631], [7.662945, 1.784698, 5.339981], [3.823064, 7.804362, 15.561134], [3.825803, 5.253589, 16.218114], [1.901957, 6.971816, 17.137051], [1.901569, 4.417756, 18.035859], [3.823701, 6.110939, 18.811605], [7.667444, 3.526841, 19.707523], [7.698876, 6.028963, 0.918246], [1.932352, 7.721349, 1.692262], [1.93155, 5.164565, 2.590326], [7.695919, 6.883403, 3.510081], [7.703575, 4.324231, 4.169988], [1.90895, 6.03755, 14.346842], [3.838431, 7.751319, 13.158291], [7.678512, 5.219879, 12.462523], [1.914124, 6.920991, 11.619254], [1.915222, 4.366526, 10.685123], [7.682155, 6.078337, 9.868421], [1.915609, 7.777751, 9.045442], [1.916946, 5.231284, 8.113095], [3.842385, 6.931813, 7.267732], [7.654795, 4.41903, 6.570233], [1.923488, 6.125039, 5.396735]]}}, {"cell": "clean Σ9(221) tilt boundary", "k_mesh": [4, 4, 2], "energy_eV": -1147066.0286513057, "stress_GPa": [[1.8334, -0.0, -0.0], [-0.0, 0.2645, -0.0], [-0.0, -0.0, -0.5815]], "total_site_moment_bohr_magnetons": 0.0, "start_made_by": "relaxation in the learned potential PET-OMat", "start_angstrom": {"symbols": ["Ir", "Ir", "Ir", "Ir", "Ir", "Ir", "Ir", "Ir", "Ir", "Ir", "Ir", "Ir", "Ir", "Ir", "Ir", "Ir", "Ir", "Ir", "Ir", "Ir", "Ir", "Ir", "Ir", "Ir", "Ir", "Ir", "Ir", "Ir", "Ir", "Ir", "Ir", "Ir", "Ir", "Ir", "Ir", "Ir", "Ir", "Ir", "Ir", "Ir", "Ir", "Ir", "Ir", "Ir", "Ir", "Ir", "Ir", "Ir", "Ir", "Ir", "Ir", "Ir", "Ir", "Ir", "Ir", "Ir", "Ir", "Ir", "Ir", "Ir", "Ir", "Ir", "Ir", "Ir", "Ir", "Ir", "Ir", "Ir", "Ir", "Ir", "Ir", "Ir", "Ir", "Ir", "Ir", "Ir", "Ir", "Ir", "Ir", "Ir", "Ir", "Ir", "Ir", "Ir", "Ir", "Ir", "Ir", "Ir", "Ir", "Ir", "Ir", "Ir", "Ir", "Ir", "Ir", "Ir"], "cell": [[8.154992, 0.0, -0.0], [-0.0, 8.154992, -0.0], [0.0, 0.0, 21.099792]], "positions": [[0.678684, 7.547526, 16.382604], [2.037849, 1.568102, 17.001145], [0.678684, 3.905621, 17.550378], [2.037849, 6.122814, 18.220064], [0.678684, 0.233562, 18.90288], [2.037849, 2.520916, 19.515899], [0.678684, 4.768518, 20.141892], [2.037849, 7.015633, 20.797578], [0.678684, 1.164961, 0.329285], [2.037849, 3.412075, 0.98497], [0.678684, 5.659678, 1.610963], [2.037849, 7.947032, 2.223982], [0.678684, 2.05778, 2.906798], [2.037849, 4.274973, 3.576485], [0.678684, 6.612492, 4.125717], [2.037849, 0.633068, 4.744258], [2.037849, 3.47003, 15.294155], [0.678684, 5.645598, 14.675613], [2.037849, 7.983117, 14.126381], [0.678684, 2.045318, 13.456694], [2.037849, 4.311058, 12.773879], [0.678684, 6.598411, 12.160859], [2.037849, 0.691023, 11.534866], [0.678684, 2.938137, 10.879181], [2.037849, 5.242457, 10.247682], [0.678684, 7.489571, 9.591996], [2.037849, 1.582182, 8.966003], [0.678684, 3.869536, 8.352984], [2.037849, 6.135276, 7.670168], [0.678684, 0.197477, 7.000481], [2.037849, 2.534996, 6.451249], [0.678684, 4.710563, 5.832708], [3.397014, 7.547526, 16.382604], [4.75618, 1.568102, 17.001145], [3.397014, 3.905621, 17.550378], [4.75618, 6.122814, 18.220064], [3.397014, 0.233562, 18.90288], [4.75618, 2.520916, 19.515899], [3.397014, 4.768518, 20.141892], [4.75618, 7.015633, 20.797578], [3.397014, 1.164961, 0.329285], [4.75618, 3.412075, 0.98497], [3.397014, 5.659678, 1.610963], [4.75618, 7.947032, 2.223982], [3.397014, 2.05778, 2.906798], [4.75618, 4.274973, 3.576485], [3.397014, 6.612492, 4.125717], [4.75618, 0.633068, 4.744258], [4.75618, 3.47003, 15.294155], [3.397014, 5.645598, 14.675613], [4.75618, 7.983117, 14.126381], [3.397014, 2.045318, 13.456694], [4.75618, 4.311058, 12.773879], [3.397014, 6.598411, 12.160859], [4.75618, 0.691023, 11.534866], [3.397014, 2.938137, 10.879181], [4.75618, 5.242457, 10.247682], [3.397014, 7.489571, 9.591996], [4.75618, 1.582182, 8.966003], [3.397014, 3.869536, 8.352984], [4.75618, 6.135276, 7.670168], [3.397014, 0.197477, 7.000481], [4.75618, 2.534996, 6.451249], [3.397014, 4.710563, 5.832708], [6.115345, 7.547526, 16.382604], [7.47451, 1.568102, 17.001145], [6.115345, 3.905621, 17.550378], [7.47451, 6.122814, 18.220064], [6.115345, 0.233562, 18.90288], [7.47451, 2.520916, 19.515899], [6.115345, 4.768518, 20.141892], [7.47451, 7.015633, 20.797578], [6.115345, 1.164961, 0.329285], [7.47451, 3.412075, 0.98497], [6.115345, 5.659678, 1.610963], [7.47451, 7.947032, 2.223982], [6.115345, 2.05778, 2.906798], [7.47451, 4.274973, 3.576485], [6.115345, 6.612492, 4.125717], [7.47451, 0.633068, 4.744258], [7.47451, 3.47003, 15.294155], [6.115345, 5.645598, 14.675613], [7.47451, 7.983117, 14.126381], [6.115345, 2.045318, 13.456694], [7.47451, 4.311058, 12.773879], [6.115345, 6.598411, 12.160859], [7.47451, 0.691023, 11.534866], [6.115345, 2.938137, 10.879181], [7.47451, 5.242457, 10.247682], [6.115345, 7.489571, 9.591996], [7.47451, 1.582182, 8.966003], [6.115345, 3.869536, 8.352984], [7.47451, 6.135276, 7.670168], [6.115345, 0.197477, 7.000481], [7.47451, 2.534996, 6.451249], [6.115345, 4.710563, 5.832708]]}, "relaxed_by_dft_angstrom": {"symbols": ["Ir", "Ir", "Ir", "Ir", "Ir", "Ir", "Ir", "Ir", "Ir", "Ir", "Ir", "Ir", "Ir", "Ir", "Ir", "Ir", "Ir", "Ir", "Ir", "Ir", "Ir", "Ir", "Ir", "Ir", "Ir", "Ir", "Ir", "Ir", "Ir", "Ir", "Ir", "Ir", "Ir", "Ir", "Ir", "Ir", "Ir", "Ir", "Ir", "Ir", "Ir", "Ir", "Ir", "Ir", "Ir", "Ir", "Ir", "Ir", "Ir", "Ir", "Ir", "Ir", "Ir", "Ir", "Ir", "Ir", "Ir", "Ir", "Ir", "Ir", "Ir", "Ir", "Ir", "Ir", "Ir", "Ir", "Ir", "Ir", "Ir", "Ir", "Ir", "Ir", "Ir", "Ir", "Ir", "Ir", "Ir", "Ir", "Ir", "Ir", "Ir", "Ir", "Ir", "Ir", "Ir", "Ir", "Ir", "Ir", "Ir", "Ir", "Ir", "Ir", "Ir", "Ir", "Ir", "Ir"], "cell": [[8.154992, 0.0, 0.0], [0.0, 8.154992, 0.0], [0.0, 0.0, 21.099792]], "positions": [[0.678684, 7.545888, 16.38492], [2.037849, 1.570684, 17.001406], [0.678684, 3.912919, 17.555837], [2.037849, 6.133328, 18.237597], [0.678684, 0.245421, 18.905398], [2.037849, 2.519576, 19.513213], [0.678684, 4.77002, 20.144828], [2.037849, 7.016906, 20.796733], [0.678684, 1.163688, 0.330129], [2.037849, 3.410573, 0.982035], [0.678684, 5.661018, 1.613649], [2.037849, 7.935173, 2.221464], [0.678684, 2.047265, 2.889265], [2.037849, 4.267675, 3.571025], [0.678684, 6.609909, 4.125457], [2.037849, 0.634706, 4.741943], [2.037849, 3.468392, 15.291839], [0.678684, 5.64818, 14.675353], [2.037849, 7.990415, 14.120921], [0.678684, 2.055832, 13.439161], [2.037849, 4.322917, 12.77136], [0.678684, 6.597072, 12.163545], [2.037849, 0.692524, 11.531931], [0.678684, 2.93941, 10.880025], [2.037849, 5.241184, 10.246837], [0.678684, 7.488069, 9.594932], [2.037849, 1.583522, 8.963317], [0.678684, 3.857677, 8.355502], [2.037849, 6.124761, 7.687701], [0.678684, 0.190179, 7.005941], [2.037849, 2.532413, 6.45151], [0.678684, 4.712202, 5.835024], [3.397014, 7.545888, 16.38492], [4.75618, 1.570684, 17.001406], [3.397014, 3.912919, 17.555837], [4.75618, 6.133328, 18.237597], [3.397014, 0.245421, 18.905398], [4.75618, 2.519576, 19.513213], [3.397014, 4.77002, 20.144828], [4.75618, 7.016906, 20.796733], [3.397014, 1.163688, 0.330129], [4.75618, 3.410573, 0.982035], [3.397014, 5.661018, 1.613649], [4.75618, 7.935173, 2.221464], [3.397014, 2.047265, 2.889265], [4.75618, 4.267675, 3.571025], [3.397014, 6.609909, 4.125457], [4.75618, 0.634706, 4.741943], [4.75618, 3.468392, 15.291839], [3.397014, 5.64818, 14.675353], [4.75618, 7.990415, 14.120921], [3.397014, 2.055832, 13.439161], [4.75618, 4.322917, 12.77136], [3.397014, 6.597072, 12.163545], [4.75618, 0.692524, 11.531931], [3.397014, 2.93941, 10.880025], [4.75618, 5.241184, 10.246837], [3.397014, 7.488069, 9.594932], [4.75618, 1.583522, 8.963317], [3.397014, 3.857677, 8.355502], [4.75618, 6.124761, 7.687701], [3.397014, 0.190179, 7.005941], [4.75618, 2.532413, 6.45151], [3.397014, 4.712202, 5.835024], [6.115345, 7.545888, 16.38492], [7.47451, 1.570684, 17.001406], [6.115345, 3.912919, 17.555837], [7.47451, 6.133328, 18.237597], [6.115345, 0.245421, 18.905398], [7.47451, 2.519576, 19.513213], [6.115345, 4.77002, 20.144828], [7.47451, 7.016906, 20.796733], [6.115345, 1.163688, 0.330129], [7.47451, 3.410573, 0.982035], [6.115345, 5.661018, 1.613649], [7.47451, 7.935173, 2.221464], [6.115345, 2.047265, 2.889265], [7.47451, 4.267675, 3.571025], [6.115345, 6.609909, 4.125457], [7.47451, 0.634706, 4.741943], [7.47451, 3.468392, 15.291839], [6.115345, 5.64818, 14.675353], [7.47451, 7.990415, 14.120921], [6.115345, 2.055832, 13.439161], [7.47451, 4.322917, 12.77136], [6.115345, 6.597072, 12.163545], [7.47451, 0.692524, 11.531931], [6.115345, 2.93941, 10.880025], [7.47451, 5.241184, 10.246837], [6.115345, 7.488069, 9.594932], [7.47451, 1.583522, 8.963317], [6.115345, 3.857677, 8.355502], [7.47451, 6.124761, 7.687701], [6.115345, 0.190179, 7.005941], [7.47451, 2.532413, 6.45151], [6.115345, 4.712202, 5.835024]]}}, {"cell": "Σ9(221) tilt boundary with one Pt", "site": "in place of one Ir, 0.0 Å from site 2, with like sites only 2.72 Å apart, 10 neighbours at 2.56–2.75 Å and the next at 3.35", "energy_from_the_grain_eV": -0.236, "k_mesh": [4, 4, 2], "energy_eV": -1147654.0781533336, "stress_GPa": [[1.7234, -0.0, -0.0], [-0.0, -0.0656, -0.1889], [-0.0, -0.1889, -0.847]], "total_site_moment_bohr_magnetons": 0.0, "start_made_by": "relaxation in the learned potential PET-OMat", "start_angstrom": {"symbols": ["Ir", "Ir", "Ir", "Ir", "Ir", "Ir", "Ir", "Ir", "Ir", "Ir", "Ir", "Ir", "Ir", "Ir", "Ir", "Ir", "Ir", "Ir", "Ir", "Ir", "Ir", "Ir", "Ir", "Ir", "Ir", "Ir", "Ir", "Ir", "Ir", "Ir", "Ir", "Ir", "Ir", "Ir", "Ir", "Ir", "Ir", "Ir", "Ir", "Ir", "Ir", "Ir", "Ir", "Ir", "Ir", "Ir", "Ir", "Ir", "Ir", "Ir", "Ir", "Ir", "Ir", "Ir", "Ir", "Ir", "Ir", "Ir", "Ir", "Ir", "Ir", "Ir", "Ir", "Ir", "Ir", "Ir", "Ir", "Ir", "Ir", "Ir", "Ir", "Ir", "Ir", "Ir", "Ir", "Ir", "Ir", "Ir", "Ir", "Ir", "Ir", "Pt", "Ir", "Ir", "Ir", "Ir", "Ir", "Ir", "Ir", "Ir", "Ir", "Ir", "Ir", "Ir", "Ir", "Ir"], "cell": [[8.154992, 0.0, 0.0], [0.0, 8.154992, 0.0], [0.0, 0.0, 21.099792]], "positions": [[0.680029, 7.562595, 16.38614], [2.038793, 1.584993, 17.020248], [0.678875, 3.93215, 17.552563], [2.038793, 6.150534, 18.243752], [0.680753, 0.255084, 18.91487], [2.038793, 2.535265, 19.52121], [0.678837, 4.785051, 20.148266], [2.038793, 7.028095, 20.80483], [0.680356, 1.17581, 0.337435], [2.038793, 3.42386, 0.987064], [0.679606, 5.672912, 1.619882], [2.038793, 7.944677, 2.228332], [0.679802, 2.059078, 2.894734], [2.038793, 4.278428, 3.574128], [0.67945, 6.618353, 4.135487], [2.038793, 0.6444, 4.744726], [2.038793, 3.453233, 15.291854], [0.69633, 5.639713, 14.687721], [2.038793, 7.975231, 14.115888], [0.677756, 2.043331, 13.445978], [2.038793, 4.312453, 12.773874], [0.67359, 6.589052, 12.171366], [2.038793, 0.684934, 11.533297], [0.678114, 2.935421, 10.883241], [2.038793, 5.237466, 10.250342], [0.680575, 7.483224, 9.596181], [2.038793, 1.583181, 8.973305], [0.679913, 3.853505, 8.357827], [2.038793, 6.120932, 7.691719], [0.680484, 0.183744, 7.005283], [2.038793, 2.529477, 6.459038], [0.680032, 4.708315, 5.837647], [3.397557, 7.562595, 16.38614], [4.751426, 1.586791, 17.021969], [3.398711, 3.93215, 17.552563], [4.759664, 6.150179, 18.239379], [3.396833, 0.255084, 18.91487], [4.755161, 2.534823, 19.524464], [3.398749, 4.785051, 20.148266], [4.757646, 7.028615, 20.804382], [3.39723, 1.17581, 0.337435], [4.756917, 3.423545, 0.988127], [3.39798, 5.672912, 1.619882], [4.757216, 7.945288, 2.227213], [3.397785, 2.059078, 2.894734], [4.756848, 4.278323, 3.574501], [3.398136, 6.618353, 4.135487], [4.757287, 0.644346, 4.744373], [4.762834, 3.448587, 15.29498], [3.381256, 5.639713, 14.687721], [4.751583, 7.991662, 14.118646], [3.39983, 2.043331, 13.445978], [4.74923, 4.307298, 12.76453], [3.403996, 6.589052, 12.171366], [4.756156, 0.685099, 11.532495], [3.399472, 2.935421, 10.883241], [4.756596, 5.235618, 10.24957], [3.397012, 7.483224, 9.596181], [4.756174, 1.578551, 8.963265], [3.397673, 3.853505, 8.357827], [4.756508, 6.120237, 7.689744], [3.397102, 0.183744, 7.005283], [4.756722, 2.531152, 6.457787], [3.397554, 4.708315, 5.837647], [6.116289, 7.599529, 16.395865], [7.481152, 1.586791, 17.021969], [6.116289, 3.920508, 17.566549], [7.472914, 6.150179, 18.239379], [6.116289, 0.262356, 18.917752], [7.477417, 2.534823, 19.524464], [6.116289, 4.784895, 20.149897], [7.474932, 7.028615, 20.804382], [6.116289, 1.176643, 0.337745], [7.475661, 3.423545, 0.988127], [6.116289, 5.67267, 1.62054], [7.475362, 7.945288, 2.227213], [6.116289, 2.059204, 2.896487], [7.47573, 4.278323, 3.574501], [6.116289, 6.618472, 4.135259], [7.475291, 0.644346, 4.744373], [7.469744, 3.448587, 15.29498], [6.116289, 5.668603, 14.722854], [7.480996, 7.991662, 14.118646], [6.116289, 2.055187, 13.438658], [7.483348, 4.307298, 12.76453], [6.116289, 6.593671, 12.137806], [7.476422, 0.685099, 11.532495], [6.116289, 2.935103, 10.884347], [7.475982, 5.235618, 10.24957], [6.116289, 7.483395, 9.593894], [7.476404, 1.578551, 8.963265], [6.116289, 3.853456, 8.358047], [7.47607, 6.120237, 7.689744], [6.116289, 0.187869, 7.01151], [7.475856, 2.531152, 6.457787], [6.116289, 4.70892, 5.837249]]}, "relaxed_by_dft_angstrom": {"symbols": ["Ir", "Ir", "Ir", "Ir", "Ir", "Ir", "Ir", "Ir", "Ir", "Ir", "Ir", "Ir", "Ir", "Ir", "Ir", "Ir", "Ir", "Ir", "Ir", "Ir", "Ir", "Ir", "Ir", "Ir", "Ir", "Ir", "Ir", "Ir", "Ir", "Ir", "Ir", "Ir", "Ir", "Ir", "Ir", "Ir", "Ir", "Ir", "Ir", "Ir", "Ir", "Ir", "Ir", "Ir", "Ir", "Ir", "Ir", "Ir", "Ir", "Ir", "Ir", "Ir", "Ir", "Ir", "Ir", "Ir", "Ir", "Ir", "Ir", "Ir", "Ir", "Ir", "Ir", "Ir", "Ir", "Ir", "Ir", "Ir", "Ir", "Ir", "Ir", "Ir", "Ir", "Ir", "Ir", "Ir", "Ir", "Ir", "Ir", "Ir", "Ir", "Pt", "Ir", "Ir", "Ir", "Ir", "Ir", "Ir", "Ir", "Ir", "Ir", "Ir", "Ir", "Ir", "Ir", "Ir"], "cell": [[8.154992, 0.0, 0.0], [0.0, 8.154992, 0.0], [0.0, 0.0, 21.099792]], "positions": [[0.681025, 7.562242, 16.386685], [2.038793, 1.583875, 17.016604], [0.677468, 3.931638, 17.554027], [2.038793, 6.147554, 18.242558], [0.681727, 0.254389, 18.917253], [2.038793, 2.534875, 19.520801], [0.679139, 4.784875, 20.148644], [2.038793, 7.027863, 20.804598], [0.680558, 1.176166, 0.33702], [2.038793, 3.423321, 0.988055], [0.679423, 5.672695, 1.619351], [2.038793, 7.946719, 2.229164], [0.679867, 2.059936, 2.896353], [2.038793, 4.27959, 3.574481], [0.67968, 6.617456, 4.133528], [2.038793, 0.642295, 4.745626], [2.038793, 3.457066, 15.295796], [0.696533, 5.638051, 14.686518], [2.038793, 7.975423, 14.119086], [0.677378, 2.042543, 13.446917], [2.038793, 4.309885, 12.774899], [0.674004, 6.588813, 12.171294], [2.038793, 0.68538, 11.537718], [0.678277, 2.935801, 10.882503], [2.038793, 5.23794, 10.249884], [0.680994, 7.484003, 9.597553], [2.038793, 1.58324, 8.974185], [0.680446, 3.854858, 8.357584], [2.038793, 6.123282, 7.690763], [0.680496, 0.183379, 7.003378], [2.038793, 2.529779, 6.457927], [0.679721, 4.709182, 5.837974], [3.396561, 7.562242, 16.386685], [4.749324, 1.585323, 17.020908], [3.400118, 3.931638, 17.554027], [4.758386, 6.147379, 18.23833], [3.395859, 0.254389, 18.917253], [4.754725, 2.534753, 19.525527], [3.398447, 4.784875, 20.148644], [4.758836, 7.029133, 20.804628], [3.397028, 1.176166, 0.33702], [4.757168, 3.423433, 0.988558], [3.398163, 5.672695, 1.619351], [4.757125, 7.948177, 2.228192], [3.397719, 2.059936, 2.896353], [4.757175, 4.2797, 3.573842], [3.397906, 6.617456, 4.133528], [4.756972, 0.642807, 4.745468], [4.76413, 3.450365, 15.297047], [3.381053, 5.638051, 14.686518], [4.756541, 7.98941, 14.121032], [3.400208, 2.042543, 13.446917], [4.748554, 4.30346, 12.760873], [3.403582, 6.588813, 12.171294], [4.755291, 0.687038, 11.533301], [3.399309, 2.935801, 10.882503], [4.756648, 5.236903, 10.24794], [3.396592, 7.484003, 9.597553], [4.755711, 1.577982, 8.963589], [3.397141, 3.854858, 8.357584], [4.755933, 6.122303, 7.687062], [3.39709, 0.183379, 7.003378], [4.757131, 2.531418, 6.459367], [3.397865, 4.709182, 5.837974], [6.116289, 7.593546, 16.398666], [7.483254, 1.585323, 17.020908], [6.116289, 3.919744, 17.569484], [7.474192, 6.147379, 18.23833], [6.116289, 0.264348, 18.914153], [7.477853, 2.534753, 19.525527], [6.116289, 4.784593, 20.150919], [7.473742, 7.029133, 20.804628], [6.116289, 1.176461, 0.33784], [7.47541, 3.423433, 0.988558], [6.116289, 5.672366, 1.620134], [7.475453, 7.948177, 2.228192], [6.116289, 2.059571, 2.898593], [7.475403, 4.2797, 3.573842], [6.116289, 6.61757, 4.132714], [7.475606, 0.642807, 4.745468], [7.468448, 3.450365, 15.297047], [6.116289, 5.668753, 14.70967], [7.476037, 7.98941, 14.121032], [6.116289, 2.053984, 13.442626], [7.484024, 4.30346, 12.760873], [6.116289, 6.596908, 12.129945], [7.477287, 0.687038, 11.533301], [6.116289, 2.932153, 10.882806], [7.47593, 5.236903, 10.24794], [6.116289, 7.484565, 9.594274], [7.476867, 1.577982, 8.963589], [6.116289, 3.856478, 8.359179], [7.476645, 6.122303, 7.687062], [6.116289, 0.191705, 7.012051], [7.475447, 2.531418, 6.459367], [6.116289, 4.710498, 5.838466]]}}, {"cell": "Σ9(221) tilt boundary with one Pt", "site": "in place of one Ir, 0.0 Å from site 3, with like sites only 2.72 Å apart, 11 neighbours at 2.70–2.81 Å and the next at 3.32", "energy_from_the_grain_eV": -0.205, "k_mesh": [4, 4, 2], "energy_eV": -1147654.046269741, "stress_GPa": [[1.5602, -0.0, -0.0], [-0.0, 0.148, 0.2138], [-0.0, 0.2138, -0.9666]], "total_site_moment_bohr_magnetons": 0.0, "start_made_by": "relaxation in the learned potential PET-OMat", "start_angstrom": {"symbols": ["Ir", "Ir", "Ir", "Ir", "Ir", "Ir", "Ir", "Ir", "Ir", "Ir", "Ir", "Ir", "Ir", "Ir", "Ir", "Ir", "Ir", "Ir", "Pt", "Ir", "Ir", "Ir", "Ir", "Ir", "Ir", "Ir", "Ir", "Ir", "Ir", "Ir", "Ir", "Ir", "Ir", "Ir", "Ir", "Ir", "Ir", "Ir", "Ir", "Ir", "Ir", "Ir", "Ir", "Ir", "Ir", "Ir", "Ir", "Ir", "Ir", "Ir", "Ir", "Ir", "Ir", "Ir", "Ir", "Ir", "Ir", "Ir", "Ir", "Ir", "Ir", "Ir", "Ir", "Ir", "Ir", "Ir", "Ir", "Ir", "Ir", "Ir", "Ir", "Ir", "Ir", "Ir", "Ir", "Ir", "Ir", "Ir", "Ir", "Ir", "Ir", "Ir", "Ir", "Ir", "Ir", "Ir", "Ir", "Ir", "Ir", "Ir", "Ir", "Ir", "Ir", "Ir", "Ir", "Ir"], "cell": [[8.154992, 0.0, 0.0], [0.0, 8.154992, 0.0], [0.0, 0.0, 21.099792]], "positions": [[0.666712, 7.52005, 16.409778], [2.038793, 1.56066, 17.006905], [0.680163, 3.902169, 17.569039], [2.038793, 6.130703, 18.245736], [0.679424, 0.245996, 18.916919], [2.038793, 2.515644, 19.522824], [0.679097, 4.765796, 20.154619], [2.038793, 7.01447, 20.804429], [0.679232, 1.161816, 0.338773], [2.038793, 3.40915, 0.988769], [0.679273, 5.660401, 1.619462], [2.038793, 7.933985, 2.227861], [0.679847, 2.047866, 2.896132], [2.038793, 4.267768, 3.57601], [0.679527, 6.611996, 4.130982], [2.038793, 0.637463, 4.746162], [2.038793, 3.476743, 15.29855], [0.675534, 5.656746, 14.680601], [2.038793, 8.023352, 14.146836], [0.668936, 2.086946, 13.428561], [2.038793, 4.341593, 12.775758], [0.670737, 6.600342, 12.149332], [2.038793, 0.705926, 11.517665], [0.678782, 2.951177, 10.879854], [2.038793, 5.250225, 10.247608], [0.678451, 7.49709, 9.595833], [2.038793, 1.591306, 8.969629], [0.679401, 3.865063, 8.355569], [2.038793, 6.131674, 7.690108], [0.679667, 0.197028, 7.0085], [2.038793, 2.535636, 6.459023], [0.680293, 4.715846, 5.83782], [3.410874, 7.52005, 16.409778], [4.754936, 1.567073, 16.995478], [3.397423, 3.902169, 17.569039], [4.754899, 6.129948, 18.24954], [3.398162, 0.245996, 18.916919], [4.75741, 2.515924, 19.519105], [3.398489, 4.765796, 20.154619], [4.757732, 7.015784, 20.804933], [3.398354, 1.161816, 0.338773], [4.757119, 3.408346, 0.989995], [3.398313, 5.660401, 1.619462], [4.757228, 7.934071, 2.227972], [3.39774, 2.047866, 2.896132], [4.757078, 4.266631, 3.577301], [3.398059, 6.611996, 4.130982], [4.757596, 0.63647, 4.746478], [4.754807, 3.487196, 15.300336], [3.402052, 5.656746, 14.680601], [4.781734, 8.008754, 14.129308], [3.40865, 2.086946, 13.428561], [4.75626, 4.332217, 12.772463], [3.40685, 6.600342, 12.149332], [4.752317, 0.703598, 11.536503], [3.398804, 2.951177, 10.879854], [4.757464, 5.250377, 10.247831], [3.399135, 7.49709, 9.595833], [4.757829, 1.592419, 8.964412], [3.398185, 3.865063, 8.355569], [4.757191, 6.131392, 7.688582], [3.39792, 0.197028, 7.0085], [4.757623, 2.538023, 6.452432], [3.397293, 4.715846, 5.83782], [6.116289, 7.537047, 16.39949], [7.477643, 1.567073, 16.995478], [6.116289, 3.906992, 17.568651], [7.477679, 6.129948, 18.24954], [6.116289, 0.246068, 18.913108], [7.475168, 2.515924, 19.519105], [6.116289, 4.768287, 20.150106], [7.474847, 7.015784, 20.804933], [6.116289, 1.162263, 0.337596], [7.47546, 3.408346, 0.989995], [6.116289, 5.659328, 1.619672], [7.47535, 7.934071, 2.227972], [6.116289, 2.047982, 2.895167], [7.4755, 4.266631, 3.577301], [6.116289, 6.611472, 4.131213], [7.474982, 0.63647, 4.746478], [7.477772, 3.487196, 15.300336], [6.116289, 5.663621, 14.670923], [7.450844, 8.008754, 14.129308], [6.116289, 2.071853, 13.445228], [7.476319, 4.332217, 12.772463], [6.116289, 6.607204, 12.165516], [7.480261, 0.703598, 11.536503], [6.116289, 2.946899, 10.880776], [7.475114, 5.250377, 10.247831], [6.116289, 7.496853, 9.595177], [7.47475, 1.592419, 8.964412], [6.116289, 3.867581, 8.362288], [7.475388, 6.131392, 7.688582], [6.116289, 0.197771, 7.010942], [7.474956, 2.538023, 6.452432], [6.116289, 4.715924, 5.839555]]}, "relaxed_by_dft_angstrom": {"symbols": ["Ir", "Ir", "Ir", "Ir", "Ir", "Ir", "Ir", "Ir", "Ir", "Ir", "Ir", "Ir", "Ir", "Ir", "Ir", "Ir", "Ir", "Ir", "Pt", "Ir", "Ir", "Ir", "Ir", "Ir", "Ir", "Ir", "Ir", "Ir", "Ir", "Ir", "Ir", "Ir", "Ir", "Ir", "Ir", "Ir", "Ir", "Ir", "Ir", "Ir", "Ir", "Ir", "Ir", "Ir", "Ir", "Ir", "Ir", "Ir", "Ir", "Ir", "Ir", "Ir", "Ir", "Ir", "Ir", "Ir", "Ir", "Ir", "Ir", "Ir", "Ir", "Ir", "Ir", "Ir", "Ir", "Ir", "Ir", "Ir", "Ir", "Ir", "Ir", "Ir", "Ir", "Ir", "Ir", "Ir", "Ir", "Ir", "Ir", "Ir", "Ir", "Ir", "Ir", "Ir", "Ir", "Ir", "Ir", "Ir", "Ir", "Ir", "Ir", "Ir", "Ir", "Ir", "Ir", "Ir"], "cell": [[8.154992, 0.0, 0.0], [0.0, 8.154992, 0.0], [0.0, 0.0, 21.099792]], "positions": [[0.667928, 7.517585, 16.410744], [2.038793, 1.560779, 17.009368], [0.680314, 3.898883, 17.568278], [2.038793, 6.125265, 18.244936], [0.678634, 0.241271, 18.915644], [2.038793, 2.512518, 19.523031], [0.678562, 4.762006, 20.15483], [2.038793, 7.011635, 20.803429], [0.679327, 1.159952, 0.339088], [2.038793, 3.406065, 0.988694], [0.679472, 5.657165, 1.619381], [2.038793, 7.933206, 2.227785], [0.680142, 2.044656, 2.898142], [2.038793, 4.264673, 3.577664], [0.679725, 6.608955, 4.12727], [2.038793, 0.632869, 4.748137], [2.038793, 3.47881, 15.297263], [0.676543, 5.660069, 14.67929], [2.038793, 8.029035, 14.145458], [0.66827, 2.088878, 13.43153], [2.038793, 4.344338, 12.773308], [0.669774, 6.602526, 12.146806], [2.038793, 0.709834, 11.515326], [0.678919, 2.953537, 10.879504], [2.038793, 5.253256, 10.247455], [0.678221, 7.500017, 9.595373], [2.038793, 1.595626, 8.968612], [0.678657, 3.870219, 8.355459], [2.038793, 6.1368, 7.689821], [0.679892, 0.201914, 7.01096], [2.038793, 2.536938, 6.457815], [0.680727, 4.719365, 5.839218], [3.409659, 7.517585, 16.410744], [4.756238, 1.563637, 16.995141], [3.397272, 3.898883, 17.568278], [4.754246, 6.124375, 18.246701], [3.398952, 0.241271, 18.915644], [4.757393, 2.512266, 19.519291], [3.399024, 4.762006, 20.15483], [4.758135, 7.012319, 20.805062], [3.39826, 1.159952, 0.339088], [4.756787, 3.405854, 0.991151], [3.398114, 5.657165, 1.619381], [4.757137, 7.933774, 2.227664], [3.397444, 2.044656, 2.898142], [4.757326, 4.263468, 3.579298], [3.397861, 6.608955, 4.12727], [4.757759, 0.630759, 4.74866], [4.755571, 3.490197, 15.301065], [3.401043, 5.660069, 14.67929], [4.781894, 8.012972, 14.135179], [3.409316, 2.088878, 13.43153], [4.755872, 4.333725, 12.772756], [3.407812, 6.602526, 12.146806], [4.753107, 0.706285, 11.536432], [3.398667, 2.953537, 10.879504], [4.757468, 5.25349, 10.248506], [3.399365, 7.500017, 9.595373], [4.758272, 1.596595, 8.965402], [3.398929, 3.870219, 8.355459], [4.758037, 6.136406, 7.685968], [3.397694, 0.201914, 7.01096], [4.756988, 2.539618, 6.450046], [3.39686, 4.719365, 5.839218], [6.116289, 7.533049, 16.401616], [7.47634, 1.563637, 16.995141], [6.116289, 3.901472, 17.57081], [7.478332, 6.124375, 18.246701], [6.116289, 0.242435, 18.913196], [7.475185, 2.512266, 19.519291], [6.116289, 4.765587, 20.148015], [7.474443, 7.012319, 20.805062], [6.116289, 1.160115, 0.33832], [7.475791, 3.405854, 0.991151], [6.116289, 5.655069, 1.619914], [7.475442, 7.933774, 2.227664], [6.116289, 2.044513, 2.896545], [7.475253, 4.263468, 3.579298], [6.116289, 6.608221, 4.126849], [7.47482, 0.630759, 4.74866], [7.477007, 3.490197, 15.301065], [6.116289, 5.665526, 14.668477], [7.450684, 8.012972, 14.135179], [6.116289, 2.073969, 13.444659], [7.476706, 4.333725, 12.772756], [6.116289, 6.611645, 12.16261], [7.479471, 0.706285, 11.536432], [6.116289, 2.948638, 10.879943], [7.47511, 5.25349, 10.248506], [6.116289, 7.501358, 9.595193], [7.474306, 1.596595, 8.965402], [6.116289, 3.872955, 8.361777], [7.474542, 6.136406, 7.685968], [6.116289, 0.202027, 7.01167], [7.47559, 2.539618, 6.450046], [6.116289, 4.718845, 5.840788]]}}, {"cell": "Σ9(221) tilt boundary with one Pt", "site": "in place of one Ir, 0.0 Å from site 4, with like sites only 2.72 Å apart, 11 neighbours at 2.69–2.79 Å and the next at 3.79", "energy_from_the_grain_eV": -0.161, "k_mesh": [4, 4, 2], "energy_eV": -1147654.0032750012, "stress_GPa": [[1.5371, -0.0, -0.0], [-0.0, -0.0244, -0.0506], [-0.0, -0.0506, -0.824]], "total_site_moment_bohr_magnetons": 0.0, "start_made_by": "relaxation in the learned potential PET-OMat", "start_angstrom": {"symbols": ["Ir", "Ir", "Ir", "Ir", "Ir", "Ir", "Ir", "Ir", "Ir", "Ir", "Ir", "Ir", "Ir", "Ir", "Ir", "Ir", "Ir", "Ir", "Ir", "Ir", "Ir", "Ir", "Ir", "Ir", "Ir", "Ir", "Ir", "Ir", "Pt", "Ir", "Ir", "Ir", "Ir", "Ir", "Ir", "Ir", "Ir", "Ir", "Ir", "Ir", "Ir", "Ir", "Ir", "Ir", "Ir", "Ir", "Ir", "Ir", "Ir", "Ir", "Ir", "Ir", "Ir", "Ir", "Ir", "Ir", "Ir", "Ir", "Ir", "Ir", "Ir", "Ir", "Ir", "Ir", "Ir", "Ir", "Ir", "Ir", "Ir", "Ir", "Ir", "Ir", "Ir", "Ir", "Ir", "Ir", "Ir", "Ir", "Ir", "Ir", "Ir", "Ir", "Ir", "Ir", "Ir", "Ir", "Ir", "Ir", "Ir", "Ir", "Ir", "Ir", "Ir", "Ir", "Ir", "Ir"], "cell": [[8.154992, 0.0, 0.0], [0.0, 8.154992, 0.0], [0.0, 0.0, 21.099792]], "positions": [[0.679323, 7.549708, 16.390867], [2.038793, 1.573379, 17.005253], [0.679506, 3.916368, 17.560046], [2.038793, 6.138018, 18.24274], [0.67962, 0.249443, 18.909694], [2.038793, 2.523716, 19.516642], [0.67963, 4.773433, 20.148371], [2.038793, 7.021602, 20.801028], [0.679698, 1.167689, 0.334022], [2.038793, 3.414455, 0.986297], [0.679975, 5.666286, 1.613523], [2.038793, 7.939153, 2.22788], [0.679982, 2.050732, 2.893232], [2.038793, 4.272506, 3.571985], [0.679057, 6.612333, 4.127493], [2.038793, 0.6384, 4.752328], [2.038793, 3.473229, 15.297346], [0.678849, 5.652944, 14.684673], [2.038793, 7.993562, 14.127487], [0.678713, 2.057614, 13.448791], [2.038793, 4.324046, 12.784382], [0.678444, 6.601274, 12.17125], [2.038793, 0.695927, 11.537906], [0.679517, 2.945288, 10.890678], [2.038793, 5.233774, 10.281743], [0.674389, 7.492836, 9.607786], [2.038793, 1.584359, 8.971065], [0.673941, 3.85455, 8.365573], [2.038793, 6.140747, 7.649992], [0.667056, 0.222768, 7.01574], [2.038793, 2.544255, 6.460914], [0.664845, 4.699491, 5.824766], [3.398263, 7.549708, 16.390867], [4.757083, 1.573945, 17.00481], [3.39808, 3.916368, 17.560046], [4.757119, 6.137497, 18.242374], [3.397966, 0.249443, 18.909694], [4.756944, 2.523157, 19.516388], [3.397956, 4.773433, 20.148371], [4.757156, 7.021062, 20.799566], [3.397888, 1.167689, 0.334022], [4.756599, 3.41393, 0.985786], [3.397611, 5.666286, 1.613523], [4.756496, 7.938512, 2.223523], [3.397604, 2.050732, 2.893232], [4.756532, 4.271228, 3.570056], [3.398529, 6.612333, 4.127493], [4.758522, 0.636839, 4.742333], [4.758097, 3.472647, 15.297642], [3.398737, 5.652944, 14.684673], [4.757328, 7.995683, 14.128945], [3.398873, 2.057614, 13.448791], [4.757674, 4.327391, 12.779878], [3.399142, 6.601274, 12.17125], [4.753887, 0.69187, 11.535154], [3.398069, 2.945288, 10.890678], [4.75135, 5.245528, 10.250781], [3.403197, 7.492836, 9.607786], [4.754499, 1.596293, 8.973761], [3.403645, 3.85455, 8.365573], [4.785004, 6.127006, 7.692779], [3.41053, 0.222768, 7.01574], [4.757031, 2.528157, 6.459156], [3.412741, 4.699491, 5.824766], [6.116289, 7.548923, 16.390665], [7.475495, 1.573945, 17.00481], [6.116289, 3.916104, 17.56072], [7.475459, 6.137497, 18.242374], [6.116289, 0.249294, 18.909375], [7.475634, 2.523157, 19.516388], [6.116289, 4.77329, 20.149062], [7.475422, 7.021062, 20.799566], [6.116289, 1.167568, 0.333616], [7.475979, 3.41393, 0.985786], [6.116289, 5.664162, 1.616435], [7.476082, 7.938512, 2.223523], [6.116289, 2.052295, 2.892191], [7.476046, 4.271228, 3.570056], [6.116289, 6.612797, 4.125284], [7.474056, 0.636839, 4.742333], [7.474481, 3.472647, 15.297642], [6.116289, 5.6525, 14.681292], [7.47525, 7.995683, 14.128945], [6.116289, 2.057087, 13.439011], [7.474904, 4.327391, 12.779878], [6.116289, 6.600359, 12.170937], [7.478691, 0.69187, 11.535154], [6.116289, 2.943814, 10.891307], [7.481228, 5.245528, 10.250781], [6.116289, 7.499116, 9.599523], [7.478079, 1.596293, 8.973761], [6.116289, 3.861614, 8.361515], [7.447574, 6.127006, 7.692779], [6.116289, 0.197022, 7.008995], [7.475547, 2.528157, 6.459156], [6.116289, 4.708459, 5.8344]]}, "relaxed_by_dft_angstrom": {"symbols": ["Ir", "Ir", "Ir", "Ir", "Ir", "Ir", "Ir", "Ir", "Ir", "Ir", "Ir", "Ir", "Ir", "Ir", "Ir", "Ir", "Ir", "Ir", "Ir", "Ir", "Ir", "Ir", "Ir", "Ir", "Ir", "Ir", "Ir", "Ir", "Pt", "Ir", "Ir", "Ir", "Ir", "Ir", "Ir", "Ir", "Ir", "Ir", "Ir", "Ir", "Ir", "Ir", "Ir", "Ir", "Ir", "Ir", "Ir", "Ir", "Ir", "Ir", "Ir", "Ir", "Ir", "Ir", "Ir", "Ir", "Ir", "Ir", "Ir", "Ir", "Ir", "Ir", "Ir", "Ir", "Ir", "Ir", "Ir", "Ir", "Ir", "Ir", "Ir", "Ir", "Ir", "Ir", "Ir", "Ir", "Ir", "Ir", "Ir", "Ir", "Ir", "Ir", "Ir", "Ir", "Ir", "Ir", "Ir", "Ir", "Ir", "Ir", "Ir", "Ir", "Ir", "Ir", "Ir", "Ir"], "cell": [[8.154992, 0.0, 0.0], [0.0, 8.154992, 0.0], [0.0, 0.0, 21.099792]], "positions": [[0.679393, 7.549596, 16.391408], [2.038793, 1.572548, 17.005828], [0.678538, 3.916809, 17.55749], [2.038793, 6.134849, 18.241194], [0.680198, 0.247125, 18.909933], [2.038793, 2.523466, 19.516931], [0.679459, 4.771741, 20.147903], [2.038793, 7.01941, 20.801351], [0.679635, 1.166931, 0.333325], [2.038793, 3.412844, 0.986721], [0.680459, 5.664234, 1.613667], [2.038793, 7.940381, 2.226188], [0.67949, 2.048271, 2.895454], [2.038793, 4.269538, 3.574768], [0.677756, 6.608353, 4.12259], [2.038793, 0.632735, 4.75223], [2.038793, 3.473517, 15.29799], [0.678317, 5.651721, 14.685493], [2.038793, 7.99162, 14.12654], [0.677803, 2.0569, 13.450085], [2.038793, 4.323051, 12.786911], [0.678708, 6.602243, 12.170857], [2.038793, 0.698751, 11.539361], [0.680215, 2.946786, 10.889146], [2.038793, 5.234631, 10.284639], [0.673988, 7.494441, 9.606568], [2.038793, 1.585555, 8.97066], [0.674251, 3.858971, 8.364302], [2.038793, 6.142782, 7.646435], [0.668008, 0.226968, 7.016111], [2.038793, 2.546592, 6.456377], [0.664387, 4.705795, 5.827959], [3.398193, 7.549596, 16.391408], [4.756639, 1.574153, 17.00615], [3.399048, 3.916809, 17.55749], [4.757156, 6.134769, 18.24067], [3.397388, 0.247125, 18.909933], [4.756487, 2.522069, 19.51715], [3.398127, 4.771741, 20.147903], [4.757404, 7.019019, 20.799447], [3.397951, 1.166931, 0.333325], [4.756336, 3.411984, 0.986497], [3.397127, 5.664234, 1.613667], [4.756821, 7.939325, 2.222287], [3.398096, 2.048271, 2.895454], [4.755235, 4.268701, 3.572462], [3.39983, 6.608353, 4.12259], [4.756367, 0.632501, 4.744191], [4.75917, 3.472923, 15.297709], [3.399269, 5.651721, 14.685493], [4.756998, 7.996644, 14.130251], [3.399783, 2.0569, 13.450085], [4.757669, 4.32681, 12.779724], [3.398878, 6.602243, 12.170857], [4.753446, 0.693359, 11.536929], [3.397371, 2.946786, 10.889146], [4.752277, 5.247072, 10.25103], [3.403598, 7.494441, 9.606568], [4.754963, 1.598415, 8.975924], [3.403335, 3.858971, 8.364302], [4.791591, 6.132435, 7.690299], [3.409578, 0.226968, 7.016111], [4.755316, 2.528408, 6.460234], [3.413199, 4.705795, 5.827959], [6.116289, 7.548823, 16.390774], [7.475939, 1.574153, 17.00615], [6.116289, 3.91595, 17.560574], [7.475422, 6.134769, 18.24067], [6.116289, 0.247173, 18.909146], [7.476091, 2.522069, 19.51715], [6.116289, 4.771972, 20.149228], [7.475174, 7.019019, 20.799447], [6.116289, 1.166842, 0.332586], [7.476242, 3.411984, 0.986497], [6.116289, 5.660879, 1.618157], [7.475757, 7.939325, 2.222287], [6.116289, 2.049342, 2.893439], [7.477343, 4.268701, 3.572462], [6.116289, 6.61334, 4.124119], [7.476211, 0.632501, 4.744191], [7.473408, 3.472923, 15.297709], [6.116289, 5.653011, 14.679399], [7.47558, 7.996644, 14.130251], [6.116289, 2.05553, 13.441368], [7.474909, 4.32681, 12.779724], [6.116289, 6.600361, 12.168973], [7.479132, 0.693359, 11.536929], [6.116289, 2.946782, 10.889728], [7.480301, 5.247072, 10.25103], [6.116289, 7.502676, 9.601581], [7.477615, 1.598415, 8.975924], [6.116289, 3.864357, 8.35858], [7.440987, 6.132435, 7.690299], [6.116289, 0.198658, 7.007024], [7.477262, 2.528408, 6.460234], [6.116289, 4.713625, 5.832897]]}}, {"cell": "clean Σ5(100) twist boundary", "k_mesh": [4, 4, 2], "energy_eV": -1194859.4701847893, "stress_GPa": [[1.1588, 0.0, -0.0], [0.0, 1.1588, -0.0], [-0.0, -0.0, -0.0754]], "total_site_moment_bohr_magnetons": 0.0, "start_made_by": "relaxation in the learned potential PET-OMat", "start_angstrom": {"symbols": ["Ir", "Ir", "Ir", "Ir", "Ir", "Ir", "Ir", "Ir", "Ir", "Ir", "Ir", "Ir", "Ir", "Ir", "Ir", "Ir", "Ir", "Ir", "Ir", "Ir", "Ir", "Ir", "Ir", "Ir", "Ir", "Ir", "Ir", "Ir", "Ir", "Ir", "Ir", "Ir", "Ir", "Ir", "Ir", "Ir", "Ir", "Ir", "Ir", "Ir", "Ir", "Ir", "Ir", "Ir", "Ir", "Ir", "Ir", "Ir", "Ir", "Ir", "Ir", "Ir", "Ir", "Ir", "Ir", "Ir", "Ir", "Ir", "Ir", "Ir", "Ir", "Ir", "Ir", "Ir", "Ir", "Ir", "Ir", "Ir", "Ir", "Ir", "Ir", "Ir", "Ir", "Ir", "Ir", "Ir", "Ir", "Ir", "Ir", "Ir", "Ir", "Ir", "Ir", "Ir", "Ir", "Ir", "Ir", "Ir", "Ir", "Ir", "Ir", "Ir", "Ir", "Ir", "Ir", "Ir", "Ir", "Ir", "Ir", "Ir"], "cell": [[8.154992, -2.718331, 0.0], [2.718331, 8.154992, 0.0], [0.0, 0.0, 19.742347]], "positions": [[7.869283, 2.595822, 15.988412], [2.447901, 2.577723, 15.988412], [2.449311, 5.312743, 15.67118], [10.605713, 5.329432, 15.988412], [7.902661, -0.125328, 15.988412], [9.24627, 3.935602, 17.812352], [3.807344, 3.971553, 17.812352], [6.508831, 1.234114, 17.812352], [1.090146, 1.235247, 17.849702], [9.263113, 1.236379, 17.812352], [10.581943, 5.308382, 0.010557], [7.881611, -0.101558, 0.010557], [7.890333, 2.572052, 0.010557], [2.471671, 2.598773, 0.010557], [2.449311, 5.312743, 0.010557], [1.090146, 1.235247, 1.913758], [9.263113, 1.236379, 1.951109], [9.24627, 3.935602, 1.951109], [3.807344, 3.971553, 1.951109], [6.508831, 1.234114, 1.951109], [2.447901, 2.577723, 3.775049], [2.449311, 5.312743, 4.09228], [5.169051, 2.611102, 3.775049], [7.902661, -0.125328, 3.775049], [7.869283, 2.595822, 3.775049], [8.715669, 2.313693, 13.646222], [2.73003, 3.424109, 13.646222], [10.323584, 4.483046, 13.646222], [7.056275, 0.1568, 13.646222], [1.090146, 1.235247, 13.963454], [2.449311, 5.312743, 11.784931], [4.635667, 3.695446, 11.822282], [6.784939, 2.062438, 11.822282], [8.987006, 0.408056, 11.822282], [8.417947, 4.211709, 11.822282], [7.087378, 0.163186, 9.88173], [1.090146, 1.235247, 9.88173], [8.684567, 2.307308, 9.88173], [2.736415, 3.393007, 9.88173], [10.317198, 4.514148, 9.88173], [8.987006, 0.408056, 7.941179], [2.981285, 1.493379, 7.941179], [2.449311, 5.312743, 7.978529], [4.635667, 3.695446, 7.941179], [6.784939, 2.062438, 7.941179], [2.73003, 3.424109, 6.117239], [10.323584, 4.483046, 6.117239], [7.056275, 0.1568, 6.117239], [1.090146, 1.235247, 5.800007], [8.715669, 2.313693, 6.117239], [2.432621, -0.122508, 15.988412], [7.884562, 5.296053, 15.988412], [5.167641, -0.123918, 15.67118], [5.169051, 2.611102, 15.988412], [5.184331, 5.311333, 15.988412], [3.809609, 1.217271, 17.812352], [6.525674, -1.465108, 17.812352], [3.7905, 6.670776, 17.812352], [6.526807, 3.953578, 17.849702], [6.544783, 6.673041, 17.812352], [5.145281, 2.590051, 0.010557], [5.163281, 5.335103, 0.010557], [2.453672, -0.146278, 0.010557], [7.908332, 5.317104, 0.010557], [5.167641, -0.123918, 0.010557], [6.526807, 3.953578, 1.913758], [6.544783, 6.673041, 1.951109], [3.809609, 1.217271, 1.951109], [6.525674, -1.465108, 1.951109], [3.7905, 6.670776, 1.951109], [7.884562, 5.296053, 3.775049], [5.167641, -0.123918, 4.09228], [10.605713, 5.329432, 3.775049], [5.184331, 5.311333, 3.775049], [2.432621, -0.122508, 3.775049], [3.279008, -0.404637, 13.646222], [8.166691, 6.14244, 13.646222], [4.886923, 1.764716, 13.646222], [4.337945, 5.593462, 13.646222], [6.526807, 3.953578, 13.963454], [5.167641, -0.123918, 11.784931], [7.353997, -1.741215, 11.822282], [4.066608, 7.499099, 11.822282], [6.268675, 5.844717, 11.822282], [2.981285, 1.493379, 11.822282], [4.369047, 5.599847, 9.88173], [6.526807, 3.953578, 9.88173], [3.247905, -0.411023, 9.88173], [8.173077, 6.111337, 9.88173], [4.880537, 1.795818, 9.88173], [6.268675, 5.844717, 7.941179], [8.417947, 4.211709, 7.941179], [5.167641, -0.123918, 7.978529], [7.353997, -1.741215, 7.941179], [4.066608, 7.499099, 7.941179], [8.166691, 6.14244, 6.117239], [4.886923, 1.764716, 6.117239], [4.337945, 5.593462, 6.117239], [6.526807, 3.953578, 5.800007], [3.279008, -0.404637, 6.117239]]}, "relaxed_by_dft_angstrom": {"symbols": ["Ir", "Ir", "Ir", "Ir", "Ir", "Ir", "Ir", "Ir", "Ir", "Ir", "Ir", "Ir", "Ir", "Ir", "Ir", "Ir", "Ir", "Ir", "Ir", "Ir", "Ir", "Ir", "Ir", "Ir", "Ir", "Ir", "Ir", "Ir", "Ir", "Ir", "Ir", "Ir", "Ir", "Ir", "Ir", "Ir", "Ir", "Ir", "Ir", "Ir", "Ir", "Ir", "Ir", "Ir", "Ir", "Ir", "Ir", "Ir", "Ir", "Ir", "Ir", "Ir", "Ir", "Ir", "Ir", "Ir", "Ir", "Ir", "Ir", "Ir", "Ir", "Ir", "Ir", "Ir", "Ir", "Ir", "Ir", "Ir", "Ir", "Ir", "Ir", "Ir", "Ir", "Ir", "Ir", "Ir", "Ir", "Ir", "Ir", "Ir", "Ir", "Ir", "Ir", "Ir", "Ir", "Ir", "Ir", "Ir", "Ir", "Ir", "Ir", "Ir", "Ir", "Ir", "Ir", "Ir", "Ir", "Ir", "Ir", "Ir"], "cell": [[8.154992, -2.718331, 0.0], [2.718331, 8.154992, 0.0], [0.0, 0.0, 19.742347]], "positions": [[7.865153, 2.603709, 15.983726], [2.440014, 2.573593, 15.983726], [2.449311, 5.312743, 15.682297], [10.6136, 5.333562, 15.983726], [7.906791, -0.133215, 15.983726], [9.245065, 3.939714, 17.816156], [3.808549, 3.967441, 17.816156], [6.512943, 1.235319, 17.816156], [1.090145, 1.235247, 17.852716], [9.259001, 1.235174, 17.816156], [10.582597, 5.306765, 0.010557], [7.879994, -0.102212, 0.010557], [7.89195, 2.572706, 0.010557], [2.471017, 2.60039, 0.010557], [2.449311, 5.312743, 0.010557], [1.090145, 1.235247, 1.910745], [9.259001, 1.235174, 1.947305], [9.245065, 3.939714, 1.947305], [3.808549, 3.967441, 1.947305], [6.512943, 1.235319, 1.947305], [2.440014, 2.573593, 3.779735], [2.449311, 5.312743, 4.081163], [5.176938, 2.615231, 3.779735], [7.906791, -0.133215, 3.779735], [7.865153, 2.603709, 3.779735], [8.723705, 2.317525, 13.650908], [2.726198, 3.432145, 13.650908], [10.327416, 4.47501, 13.650908], [7.04824, 0.152968, 13.650908], [1.090145, 1.235247, 13.952337], [2.449311, 5.312743, 11.781919], [4.632236, 3.692879, 11.818478], [6.787506, 2.059006, 11.818478], [8.984439, 0.411487, 11.818478], [8.421378, 4.214276, 11.818478], [7.088279, 0.161693, 9.88173], [1.090145, 1.235247, 9.88173], [8.683665, 2.308801, 9.88173], [2.734922, 3.392105, 9.88173], [10.318692, 4.51505, 9.88173], [8.984439, 0.411487, 7.944983], [2.984717, 1.495946, 7.944983], [2.449311, 5.312743, 7.981542], [4.632236, 3.692879, 7.944983], [6.787506, 2.059006, 7.944983], [2.726198, 3.432145, 6.112553], [10.327416, 4.47501, 6.112553], [7.04824, 0.152968, 6.112553], [1.090145, 1.235247, 5.811124], [8.723705, 2.317525, 6.112553], [2.428492, -0.114621, 15.983726], [7.876675, 5.291924, 15.983726], [5.167641, -0.123918, 15.682297], [5.176938, 2.615231, 15.983726], [5.188461, 5.303446, 15.983726], [3.808404, 1.221383, 17.816156], [6.526879, -1.46922, 17.816156], [3.794613, 6.671981, 17.816156], [6.526807, 3.953578, 17.852716], [6.540671, 6.671836, 17.816156], [5.145935, 2.588434, 0.010557], [5.161664, 5.334449, 0.010557], [2.455289, -0.145625, 0.010557], [7.907679, 5.318721, 0.010557], [5.167641, -0.123918, 0.010557], [6.526807, 3.953578, 1.910745], [6.540671, 6.671836, 1.947305], [3.808404, 1.221383, 1.947305], [6.526879, -1.46922, 1.947305], [3.794613, 6.671981, 1.947305], [7.876675, 5.291924, 3.779735], [5.167641, -0.123918, 4.081163], [10.6136, 5.333562, 3.779735], [5.188461, 5.303446, 3.779735], [2.428492, -0.114621, 3.779735], [3.287043, -0.400805, 13.650908], [8.162859, 6.150475, 13.650908], [4.890755, 1.75668, 13.650908], [4.329909, 5.58963, 13.650908], [6.526807, 3.953578, 13.952337], [5.167641, -0.123918, 11.781919], [7.350566, -1.743783, 11.818478], [4.069175, 7.495668, 11.818478], [6.266108, 5.848149, 11.818478], [2.984717, 1.495946, 11.818478], [4.369949, 5.598354, 9.88173], [6.526807, 3.953578, 9.88173], [3.247004, -0.40953, 9.88173], [8.171584, 6.110436, 9.88173], [4.88203, 1.796719, 9.88173], [6.266108, 5.848149, 7.944983], [8.421378, 4.214276, 7.944983], [5.167641, -0.123918, 7.981542], [7.350566, -1.743783, 7.944983], [4.069175, 7.495668, 7.944983], [8.162859, 6.150475, 6.112553], [4.890755, 1.75668, 6.112553], [4.329909, 5.58963, 6.112553], [6.526807, 3.953578, 5.811124], [3.287043, -0.400805, 6.112553]]}}, {"cell": "Σ5(100) twist boundary with one Pt", "site": "in place of one Ir, 0.0 Å from site 2, 12 neighbours at 2.77–2.91 Å and the next at 3.85", "energy_from_the_grain_eV": -0.42, "k_mesh": [4, 4, 2], "energy_eV": -1195447.703726692, "stress_GPa": [[0.9298, 0.0, -0.0], [0.0, 0.9298, 0.0], [-0.0, 0.0, -0.3727]], "total_site_moment_bohr_magnetons": 0.0, "start_made_by": "relaxation in the learned potential PET-OMat", "start_angstrom": {"symbols": ["Ir", "Ir", "Ir", "Ir", "Ir", "Ir", "Ir", "Ir", "Ir", "Ir", "Ir", "Ir", "Ir", "Ir", "Ir", "Ir", "Ir", "Ir", "Ir", "Ir", "Ir", "Ir", "Ir", "Ir", "Ir", "Ir", "Ir", "Ir", "Ir", "Ir", "Ir", "Ir", "Ir", "Ir", "Ir", "Ir", "Ir", "Ir", "Ir", "Ir", "Ir", "Ir", "Ir", "Ir", "Ir", "Ir", "Ir", "Ir", "Pt", "Ir", "Ir", "Ir", "Ir", "Ir", "Ir", "Ir", "Ir", "Ir", "Ir", "Ir", "Ir", "Ir", "Ir", "Ir", "Ir", "Ir", "Ir", "Ir", "Ir", "Ir", "Ir", "Ir", "Ir", "Ir", "Ir", "Ir", "Ir", "Ir", "Ir", "Ir", "Ir", "Ir", "Ir", "Ir", "Ir", "Ir", "Ir", "Ir", "Ir", "Ir", "Ir", "Ir", "Ir", "Ir", "Ir", "Ir", "Ir", "Ir", "Ir", "Ir"], "cell": [[8.154992, -2.718331, 0.0], [2.718331, 8.154992, 0.0], [0.0, 0.0, 19.742347]], "positions": [[7.865646, 2.606911, 15.988326], [2.440556, 2.576594, 15.988233], [2.450028, 5.316212, 15.687183], [10.614492, 5.337499, 15.988233], [7.907976, -0.129922, 15.988233], [9.246897, 3.94212, 17.819102], [3.808152, 3.971973, 17.819102], [6.512598, 1.237674, 17.819102], [1.090862, 1.238716, 17.857077], [9.25908, 1.238121, 17.820764], [10.583663, 5.311422, 0.01483], [7.881899, -0.099092, 0.01483], [7.893318, 2.577948, 0.013854], [2.471386, 2.602671, 0.01483], [2.450028, 5.316212, 0.012833], [1.090862, 1.238716, 1.926865], [9.259507, 1.242089, 1.949715], [9.244208, 3.944662, 1.948556], [3.810841, 3.969431, 1.948556], [6.51514, 1.240362, 1.948556], [2.450925, 2.592188, 3.770785], [2.450028, 5.316212, 4.087647], [5.180271, 2.618331, 3.78517], [7.892382, -0.119553, 3.770785], [7.866238, 2.609793, 3.78517], [8.724907, 2.320348, 13.656931], [2.727213, 3.435467, 13.656553], [10.327835, 4.478626, 13.656553], [7.049105, 0.156735, 13.656553], [1.090862, 1.238716, 13.95604], [2.450028, 5.316212, 11.789352], [4.632524, 3.699117, 11.824728], [6.785455, 2.062046, 11.824728], [8.985082, 0.415038, 11.82517], [8.422524, 4.214976, 11.824728], [7.090013, 0.164984, 9.888311], [1.090862, 1.238716, 9.883021], [8.684244, 2.312733, 9.889673], [2.735461, 3.394557, 9.888311], [10.319587, 4.519536, 9.888311], [8.984297, 0.424527, 7.961021], [2.995005, 1.500275, 7.961021], [2.450028, 5.316212, 7.989121], [4.634015, 3.69594, 7.953963], [6.788632, 2.063536, 7.953963], [2.739016, 3.441255, 6.112983], [10.316032, 4.472838, 6.112983], [7.043316, 0.168538, 6.112983], [1.090862, 1.238716, 5.786445], [8.725237, 2.321914, 6.121823], [2.428742, -0.110976, 15.988233], [7.877659, 5.295168, 15.988326], [5.168358, -0.12045, 15.687183], [5.177388, 2.618923, 15.988326], [5.189402, 5.307182, 15.988326], [3.8086, 1.22549, 17.820764], [6.528117, -1.46639, 17.820764], [3.795968, 6.675971, 17.820764], [6.527524, 3.957046, 17.855607], [6.54245, 6.676419, 17.819102], [5.148426, 2.591253, 0.013854], [5.16173, 5.336143, 0.013854], [2.454818, -0.141807, 0.01483], [7.906622, 5.32284, 0.013854], [5.168358, -0.12045, 0.012833], [6.527524, 3.957046, 1.913076], [6.539908, 6.67373, 1.948556], [3.812567, 1.225064, 1.949715], [6.52415, -1.465963, 1.949715], [3.795541, 6.672003, 1.949715], [7.874776, 5.295761, 3.78517], [5.168358, -0.12045, 4.087647], [10.604123, 5.321904, 3.770785], [5.18881, 5.3043, 3.78517], [2.444336, -0.121346, 3.770785], [3.287613, -0.397634, 13.656553], [8.164222, 6.154429, 13.656931], [4.890826, 1.759663, 13.656931], [4.330141, 5.593745, 13.656931], [6.527524, 3.957046, 13.95696], [5.168358, -0.12045, 11.789352], [7.351201, -1.740388, 11.82517], [4.069965, 7.499054, 11.82517], [6.269593, 5.852046, 11.824728], [2.985517, 1.499489, 11.82517], [4.370804, 5.60136, 9.889673], [6.527524, 3.957046, 9.891496], [3.246704, -0.405883, 9.888311], [8.171838, 6.113768, 9.889673], [4.88321, 1.800325, 9.889673], [6.266416, 5.850556, 7.953963], [8.421033, 4.218153, 7.953963], [5.168358, -0.12045, 7.989121], [7.341713, -1.741174, 7.961021], [4.070751, 7.489566, 7.961021], [8.162655, 6.154758, 6.121823], [4.892393, 1.759333, 6.121823], [4.329811, 5.592179, 6.121823], [6.527524, 3.957046, 5.814707], [3.293402, -0.409437, 6.112983]]}, "relaxed_by_dft_angstrom": {"symbols": ["Ir", "Ir", "Ir", "Ir", "Ir", "Ir", "Ir", "Ir", "Ir", "Ir", "Ir", "Ir", "Ir", "Ir", "Ir", "Ir", "Ir", "Ir", "Ir", "Ir", "Ir", "Ir", "Ir", "Ir", "Ir", "Ir", "Ir", "Ir", "Ir", "Ir", "Ir", "Ir", "Ir", "Ir", "Ir", "Ir", "Ir", "Ir", "Ir", "Ir", "Ir", "Ir", "Ir", "Ir", "Ir", "Ir", "Ir", "Ir", "Pt", "Ir", "Ir", "Ir", "Ir", "Ir", "Ir", "Ir", "Ir", "Ir", "Ir", "Ir", "Ir", "Ir", "Ir", "Ir", "Ir", "Ir", "Ir", "Ir", "Ir", "Ir", "Ir", "Ir", "Ir", "Ir", "Ir", "Ir", "Ir", "Ir", "Ir", "Ir", "Ir", "Ir", "Ir", "Ir", "Ir", "Ir", "Ir", "Ir", "Ir", "Ir", "Ir", "Ir", "Ir", "Ir", "Ir", "Ir", "Ir", "Ir", "Ir", "Ir"], "cell": [[8.154992, -2.718331, 0.0], [2.718331, 8.154992, 0.0], [0.0, 0.0, 19.742347]], "positions": [[7.866021, 2.606174, 15.988667], [2.440571, 2.57711, 15.98827], [2.450028, 5.316212, 15.687783], [10.614477, 5.336982, 15.98827], [7.90746, -0.129906, 15.98827], [9.247271, 3.942027, 17.818598], [3.807777, 3.972065, 17.818598], [6.512505, 1.237299, 17.818598], [1.090863, 1.238716, 17.857867], [9.259791, 1.238256, 17.820559], [10.58324, 5.310945, 0.014181], [7.881423, -0.09867, 0.014181], [7.89154, 2.577465, 0.013264], [2.471808, 2.603147, 0.014181], [2.450028, 5.316212, 0.011949], [1.090863, 1.238716, 1.922296], [9.25968, 1.241882, 1.948709], [9.245435, 3.94517, 1.950015], [3.809613, 3.968923, 1.950015], [6.515648, 1.239136, 1.950015], [2.452922, 2.592209, 3.771479], [2.450028, 5.316212, 4.088015], [5.178659, 2.618117, 3.785287], [7.892361, -0.117556, 3.771479], [7.866453, 2.608182, 3.785287], [8.725035, 2.320947, 13.65716], [2.727723, 3.435174, 13.65687], [10.327325, 4.478919, 13.65687], [7.049397, 0.157245, 13.65687], [1.090863, 1.238716, 13.956012], [2.450028, 5.316212, 11.788895], [4.633593, 3.699787, 11.825378], [6.784784, 2.063115, 11.825378], [8.984317, 0.414964, 11.825423], [8.421455, 4.214306, 11.825378], [7.090159, 0.165194, 9.888396], [1.090863, 1.238716, 9.886182], [8.684154, 2.313226, 9.888053], [2.735672, 3.394411, 9.888396], [10.319376, 4.519681, 9.888396], [8.984729, 0.425913, 7.964191], [2.996391, 1.499841, 7.964191], [2.450028, 5.316212, 7.988497], [4.633416, 3.697387, 7.953401], [6.787184, 2.062938, 7.953401], [2.740291, 3.440263, 6.111877], [10.314757, 4.473829, 6.111877], [7.044307, 0.169813, 6.111877], [1.090863, 1.238716, 5.779436], [8.725826, 2.322427, 6.121454], [2.429257, -0.110993, 15.98827], [7.878397, 5.295543, 15.988667], [5.168359, -0.12045, 15.687783], [5.176651, 2.618549, 15.988667], [5.189027, 5.307919, 15.988667], [3.808733, 1.224779, 17.820559], [6.527984, -1.465679, 17.820559], [3.795257, 6.675837, 17.820559], [6.527524, 3.957046, 17.855693], [6.542543, 6.676793, 17.818598], [5.147942, 2.59303, 0.013264], [5.163508, 5.336628, 0.013264], [2.455294, -0.142229, 0.014181], [7.907106, 5.321062, 0.013264], [5.168359, -0.12045, 0.011949], [6.527524, 3.957046, 1.914841], [6.5394, 6.674957, 1.950015], [3.81236, 1.22489, 1.948709], [6.524357, -1.465789, 1.948709], [3.795368, 6.67221, 1.948709], [7.876389, 5.295975, 3.785287], [5.168359, -0.12045, 4.088015], [10.602126, 5.321883, 3.771479], [5.188595, 5.305911, 3.785287], [2.444356, -0.123344, 3.771479], [3.28732, -0.398145, 13.65687], [8.163623, 6.154557, 13.65716], [4.891425, 1.759535, 13.65716], [4.330013, 5.593145, 13.65716], [6.527524, 3.957046, 13.958156], [5.168359, -0.12045, 11.788895], [7.351275, -1.741153, 11.825423], [4.070731, 7.499129, 11.825423], [6.270264, 5.850978, 11.825378], [2.985442, 1.500253, 11.825423], [4.370894, 5.600866, 9.888053], [6.527524, 3.957046, 9.892119], [3.246558, -0.406094, 9.888396], [8.171344, 6.113676, 9.888053], [4.883704, 1.800416, 9.888053], [6.267864, 5.851155, 7.953401], [8.421632, 4.216706, 7.953401], [5.168359, -0.12045, 7.988497], [7.340326, -1.74074, 7.964191], [4.070319, 7.488179, 7.964191], [8.162143, 6.155348, 6.121454], [4.892905, 1.758744, 6.121454], [4.329222, 5.591665, 6.121454], [6.527524, 3.957046, 5.817723], [3.29241, -0.410713, 6.111877]]}}, {"cell": "Σ5(100) twist boundary with one Pt", "site": "in place of one Ir, 0.0 Å from site 1, with like sites only 2.50 Å apart, 10 neighbours at 2.52–2.79 Å and the next at 3.44", "energy_from_the_grain_eV": -0.207, "k_mesh": [4, 4, 2], "energy_eV": -1195447.4897486144, "stress_GPa": [[0.9519, 0.0289, 0.1248], [0.0289, 0.9906, -0.115], [0.1248, -0.115, -0.3809]], "total_site_moment_bohr_magnetons": 0.0, "start_made_by": "relaxation in the learned potential PET-OMat", "start_angstrom": {"symbols": ["Ir", "Ir", "Ir", "Ir", "Ir", "Ir", "Ir", "Ir", "Ir", "Ir", "Ir", "Ir", "Ir", "Ir", "Ir", "Ir", "Ir", "Ir", "Ir", "Ir", "Ir", "Ir", "Ir", "Ir", "Ir", "Ir", "Ir", "Ir", "Ir", "Ir", "Ir", "Ir", "Ir", "Ir", "Ir", "Ir", "Ir", "Ir", "Ir", "Ir", "Ir", "Ir", "Ir", "Ir", "Ir", "Ir", "Ir", "Pt", "Ir", "Ir", "Ir", "Ir", "Ir", "Ir", "Ir", "Ir", "Ir", "Ir", "Ir", "Ir", "Ir", "Ir", "Ir", "Ir", "Ir", "Ir", "Ir", "Ir", "Ir", "Ir", "Ir", "Ir", "Ir", "Ir", "Ir", "Ir", "Ir", "Ir", "Ir", "Ir", "Ir", "Ir", "Ir", "Ir", "Ir", "Ir", "Ir", "Ir", "Ir", "Ir", "Ir", "Ir", "Ir", "Ir", "Ir", "Ir", "Ir", "Ir", "Ir", "Ir"], "cell": [[8.154992, -2.718331, 0.0], [2.718331, 8.154992, 0.0], [0.0, 0.0, 19.742347]], "positions": [[7.870075, 2.603952, 15.989696], [2.445151, 2.574545, 15.987609], [2.451967, 5.315282, 15.686628], [10.619324, 5.334441, 15.989272], [7.912562, -0.132972, 15.987243], [9.252167, 3.939882, 17.820697], [3.814398, 3.967973, 17.819337], [6.518106, 1.235494, 17.820256], [1.096905, 1.235933, 17.857173], [9.264078, 1.236206, 17.819364], [10.589911, 5.305805, 0.013492], [7.886573, -0.101714, 0.012934], [7.898968, 2.573022, 0.014381], [2.479198, 2.601394, 0.012702], [2.457071, 5.311885, 0.014762], [1.101031, 1.231554, 1.906114], [9.268823, 1.236719, 1.947845], [9.252644, 3.938948, 1.952593], [3.817427, 3.966893, 1.95175], [6.518176, 1.23566, 1.953251], [2.448134, 2.572593, 3.785688], [2.458734, 5.31351, 4.083096], [5.186826, 2.614488, 3.78614], [7.935198, -0.142507, 3.753308], [7.876874, 2.597851, 3.785556], [8.719711, 2.32246, 13.65474], [2.72125, 3.437942, 13.656189], [10.321249, 4.480792, 13.657142], [7.043375, 0.159468, 13.658731], [1.086871, 1.240055, 13.956703], [2.442404, 5.324353, 11.785606], [4.621188, 3.69926, 11.822357], [6.782013, 2.065453, 11.826508], [8.979644, 0.417935, 11.825096], [8.414893, 4.220252, 11.82724], [7.081468, 0.169014, 9.879411], [1.083391, 1.242833, 9.889005], [8.676166, 2.314682, 9.888198], [2.723951, 3.398347, 9.884366], [10.315583, 4.523287, 9.889112], [8.983926, 0.422585, 7.965059], [2.973723, 1.501281, 7.948624], [2.446144, 5.324106, 7.989558], [4.622123, 3.701695, 7.953839], [6.777211, 2.086256, 7.971511], [2.715596, 3.440518, 6.122277], [10.320698, 4.484563, 6.120399], [7.03707, 0.172479, 6.080448], [1.107801, 1.21819, 5.819183], [8.726846, 2.338038, 6.120517], [2.433947, -0.114157, 15.990457], [7.882955, 5.292398, 15.986903], [5.170578, -0.121129, 15.687647], [5.182138, 2.616708, 15.988443], [5.195112, 5.303925, 15.98584], [3.815141, 1.221824, 17.820725], [6.533138, -1.469381, 17.820217], [3.802218, 6.671909, 17.819373], [6.532588, 3.953748, 17.856756], [6.547372, 6.671039, 17.818566], [5.154115, 2.589137, 0.01575], [5.169676, 5.333972, 0.015446], [2.463025, -0.146835, 0.013599], [7.9145, 5.31795, 0.013437], [5.174331, -0.124975, 0.01324], [6.536437, 3.952054, 1.918615], [6.54829, 6.669972, 1.951432], [3.816215, 1.221745, 1.949949], [6.532917, -1.472742, 1.948571], [3.800985, 6.670127, 1.950638], [7.88558, 5.293602, 3.786324], [5.161463, -0.125606, 4.056555], [10.621565, 5.336761, 3.784261], [5.194691, 5.302552, 3.785548], [2.433225, -0.116861, 3.779004], [3.282212, -0.393572, 13.656178], [8.157863, 6.157873, 13.655894], [4.886241, 1.764079, 13.655994], [4.32453, 5.594641, 13.657862], [6.52667, 3.959377, 13.956576], [5.161259, -0.116476, 11.789536], [7.345167, -1.736506, 11.826315], [4.067607, 7.501523, 11.825109], [6.26108, 5.850625, 11.824121], [2.9781, 1.502145, 11.827398], [4.365163, 5.605166, 9.891094], [6.519714, 3.960609, 9.887599], [3.243649, -0.402097, 9.886412], [8.167107, 6.119773, 9.890377], [4.876264, 1.80448, 9.888224], [6.260094, 5.855763, 7.952316], [8.416123, 4.22384, 7.953474], [5.154406, -0.116019, 7.999211], [7.344416, -1.756283, 7.970919], [4.066233, 7.503948, 7.947888], [8.146152, 6.149165, 6.123638], [4.868631, 1.776724, 6.119729], [4.3249, 5.594594, 6.11613], [6.524374, 3.962199, 5.816062], [3.28772, -0.394578, 6.117469]]}, "relaxed_by_dft_angstrom": {"symbols": ["Ir", "Ir", "Ir", "Ir", "Ir", "Ir", "Ir", "Ir", "Ir", "Ir", "Ir", "Ir", "Ir", "Ir", "Ir", "Ir", "Ir", "Ir", "Ir", "Ir", "Ir", "Ir", "Ir", "Ir", "Ir", "Ir", "Ir", "Ir", "Ir", "Ir", "Ir", "Ir", "Ir", "Ir", "Ir", "Ir", "Ir", "Ir", "Ir", "Ir", "Ir", "Ir", "Ir", "Ir", "Ir", "Ir", "Ir", "Pt", "Ir", "Ir", "Ir", "Ir", "Ir", "Ir", "Ir", "Ir", "Ir", "Ir", "Ir", "Ir", "Ir", "Ir", "Ir", "Ir", "Ir", "Ir", "Ir", "Ir", "Ir", "Ir", "Ir", "Ir", "Ir", "Ir", "Ir", "Ir", "Ir", "Ir", "Ir", "Ir", "Ir", "Ir", "Ir", "Ir", "Ir", "Ir", "Ir", "Ir", "Ir", "Ir", "Ir", "Ir", "Ir", "Ir", "Ir", "Ir", "Ir", "Ir", "Ir", "Ir"], "cell": [[8.154992, -2.718331, 0.0], [2.718331, 8.154992, 0.0], [0.0, 0.0, 19.742347]], "positions": [[7.871582, 2.600935, 15.989111], [2.447885, 2.5731, 15.986886], [2.453102, 5.312537, 15.687265], [10.621357, 5.332026, 15.990749], [7.912052, -0.134519, 15.98773], [9.253506, 3.936334, 17.819751], [3.815799, 3.966331, 17.819898], [6.519174, 1.233799, 17.820879], [1.098918, 1.234584, 17.856642], [9.265874, 1.233905, 17.819996], [10.589843, 5.30326, 0.012349], [7.888227, -0.104674, 0.012593], [7.900482, 2.569999, 0.014], [2.481164, 2.598717, 0.013163], [2.458905, 5.309354, 0.013643], [1.103192, 1.229036, 1.906656], [9.270479, 1.234662, 1.948249], [9.254978, 3.935873, 1.952249], [3.819148, 3.96568, 1.951093], [6.518002, 1.231932, 1.952101], [2.450214, 2.570118, 3.786468], [2.460198, 5.310857, 4.084656], [5.188614, 2.61083, 3.785466], [7.937541, -0.143176, 3.745833], [7.877173, 2.593749, 3.783904], [8.71864, 2.324572, 13.653873], [2.718954, 3.43949, 13.655858], [10.318682, 4.482995, 13.659527], [7.043205, 0.16261, 13.659015], [1.085667, 1.243055, 13.958668], [2.440776, 5.329365, 11.784005], [4.620549, 3.702443, 11.822863], [6.779151, 2.06927, 11.827345], [8.978609, 0.41977, 11.82523], [8.414126, 4.223264, 11.828417], [7.079973, 0.170543, 9.884118], [1.081666, 1.245427, 9.887638], [8.67406, 2.31766, 9.890037], [2.723073, 3.399686, 9.882619], [10.314441, 4.524657, 9.88829], [8.980308, 0.427342, 7.966585], [2.971396, 1.502425, 7.946875], [2.446112, 5.3279, 7.989394], [4.620387, 3.704116, 7.952468], [6.774742, 2.088581, 7.973543], [2.714637, 3.441383, 6.123218], [10.31887, 4.487846, 6.119144], [7.038876, 0.175705, 6.078548], [1.107989, 1.22265, 5.817302], [8.725512, 2.339221, 6.120163], [2.435237, -0.116873, 15.98987], [7.885572, 5.290784, 15.986401], [5.173006, -0.122313, 15.687936], [5.184391, 2.613764, 15.989492], [5.194307, 5.30212, 15.985915], [3.816615, 1.218453, 17.818981], [6.533948, -1.471175, 17.820065], [3.803762, 6.67092, 17.819537], [6.534596, 3.951259, 17.856755], [6.549302, 6.668637, 17.818162], [5.153886, 2.587035, 0.014458], [5.17115, 5.331979, 0.015676], [2.464838, -0.149898, 0.011858], [7.915019, 5.315523, 0.013087], [5.175544, -0.127646, 0.012778], [6.538068, 3.949452, 1.917054], [6.54985, 6.668511, 1.952766], [3.819204, 1.218219, 1.950169], [6.534881, -1.476189, 1.947089], [3.801354, 6.668195, 1.950032], [7.886161, 5.290393, 3.78617], [5.162351, -0.1286, 4.063594], [10.622757, 5.334639, 3.784468], [5.193979, 5.299986, 3.786066], [2.434351, -0.120215, 3.778923], [3.279262, -0.38983, 13.655379], [8.155137, 6.160111, 13.656629], [4.883754, 1.768523, 13.656097], [4.323577, 5.597064, 13.658327], [6.526091, 3.962494, 13.960345], [5.160095, -0.113642, 11.790175], [7.344971, -1.734279, 11.828197], [4.066298, 7.503554, 11.824943], [6.259426, 5.850934, 11.823724], [2.977179, 1.504407, 11.825953], [4.363624, 5.607742, 9.891108], [6.517575, 3.963454, 9.886758], [3.242546, -0.399395, 9.885786], [8.164965, 6.12185, 9.891876], [4.875595, 1.806233, 9.887164], [6.260253, 5.855434, 7.952126], [8.415457, 4.223378, 7.952145], [5.153325, -0.116116, 8.000846], [7.340116, -1.754243, 7.974059], [4.063876, 7.508182, 7.947669], [8.144695, 6.150006, 6.122016], [4.866292, 1.780959, 6.119369], [4.325242, 5.597493, 6.116092], [6.525304, 3.964034, 5.815859], [3.285902, -0.391119, 6.11951]]}}, {"cell": "Σ5(100) twist boundary with one Pt", "site": "in place of one Ir, 0.0 Å from site 4, 12 neighbours at 2.73–2.74 Å and the next at 3.83", "energy_from_the_grain_eV": 0.004, "k_mesh": [4, 4, 2], "energy_eV": -1195447.2793161788, "stress_GPa": [[0.8988, 0.0, -0.0], [0.0, 0.8988, -0.0], [-0.0, -0.0, -0.3498]], "total_site_moment_bohr_magnetons": 0.0, "start_made_by": "relaxation in the learned potential PET-OMat", "start_angstrom": {"symbols": ["Ir", "Ir", "Ir", "Ir", "Ir", "Ir", "Ir", "Ir", "Ir", "Ir", "Ir", "Ir", "Ir", "Ir", "Ir", "Ir", "Ir", "Ir", "Ir", "Ir", "Ir", "Ir", "Ir", "Ir", "Ir", "Ir", "Ir", "Ir", "Ir", "Ir", "Ir", "Ir", "Ir", "Ir", "Ir", "Ir", "Ir", "Ir", "Ir", "Ir", "Ir", "Ir", "Ir", "Ir", "Ir", "Ir", "Ir", "Ir", "Ir", "Ir", "Ir", "Ir", "Ir", "Ir", "Ir", "Ir", "Ir", "Ir", "Ir", "Ir", "Ir", "Ir", "Ir", "Ir", "Pt", "Ir", "Ir", "Ir", "Ir", "Ir", "Ir", "Ir", "Ir", "Ir", "Ir", "Ir", "Ir", "Ir", "Ir", "Ir", "Ir", "Ir", "Ir", "Ir", "Ir", "Ir", "Ir", "Ir", "Ir", "Ir", "Ir", "Ir", "Ir", "Ir", "Ir", "Ir", "Ir", "Ir", "Ir", "Ir"], "cell": [[8.154992, -2.718331, 0.0], [2.718331, 8.154992, 0.0], [0.0, 0.0, 19.742347]], "positions": [[7.863687, 2.603977, 15.987466], [2.443932, 2.574879, 15.987466], [2.450028, 5.316212, 15.684316], [10.611116, 5.339214, 15.987466], [7.911522, -0.12853, 15.982741], [9.247357, 3.942626, 17.818794], [3.807692, 3.971467, 17.818794], [6.523512, 1.248431, 17.807704], [1.090862, 1.238716, 17.854437], [9.260275, 1.240217, 17.818794], [10.586544, 5.312108, 0.015299], [7.90058, -0.09423, 0.015299], [7.890793, 2.579404, 0.015299], [2.468505, 2.601985, 0.015299], [2.450028, 5.316212, 0.015299], [1.090862, 1.238716, 1.918509], [9.260275, 1.240217, 1.954151], [9.247357, 3.942626, 1.954151], [3.807692, 3.971467, 1.954151], [6.523512, 1.248431, 1.965241], [2.443932, 2.574879, 3.785479], [2.450028, 5.316212, 4.088628], [5.176439, 2.622713, 3.790204], [7.911522, -0.12853, 3.790204], [7.863687, 2.603977, 3.785479], [8.724462, 2.322138, 13.654802], [2.725771, 3.435654, 13.654802], [10.329277, 4.478438, 13.654802], [7.047859, 0.156204, 13.653131], [1.090862, 1.238716, 13.953123], [2.450028, 5.316212, 11.78596], [4.633295, 3.696234, 11.822372], [6.788584, 2.062592, 11.822425], [8.985042, 0.414614, 11.822372], [8.421753, 4.217859, 11.822372], [7.089274, 0.165289, 9.886472], [1.090862, 1.238716, 9.886472], [8.684385, 2.312733, 9.886472], [2.735176, 3.395577, 9.886472], [10.319872, 4.518516, 9.886472], [8.985042, 0.414614, 7.950573], [2.985317, 1.499776, 7.950519], [2.450028, 5.316212, 7.986985], [4.633295, 3.696234, 7.950573], [6.788584, 2.062592, 7.950519], [2.725771, 3.435654, 6.118144], [10.329277, 4.478438, 6.118144], [7.047859, 0.156204, 6.119815], [1.090862, 1.238716, 5.819822], [8.724462, 2.322138, 6.118144], [2.425196, -0.112368, 15.982741], [7.878608, 5.291379, 15.982741], [5.168358, -0.12045, 15.696792], [5.176439, 2.622713, 15.982741], [5.191361, 5.310116, 15.987466], [3.799478, 1.234703, 17.807704], [6.537239, -1.475603, 17.807704], [3.794773, 6.673875, 17.818794], [6.527524, 3.957046, 17.854437], [6.531536, 6.665662, 17.807704], [5.142139, 2.611771, 0.015299], [5.164255, 5.334688, 0.015299], [2.436137, -0.146669, 0.015299], [7.912909, 5.302321, 0.015299], [5.168358, -0.12045, 0.015299], [6.527524, 3.957046, 1.918509], [6.531536, 6.665662, 1.965241], [3.799478, 1.234703, 1.965241], [6.537239, -1.475603, 1.965241], [3.794773, 6.673875, 1.954151], [7.878608, 5.291379, 3.790204], [5.168358, -0.12045, 4.076152], [10.611116, 5.339214, 3.785479], [5.191361, 5.310116, 3.785479], [2.425196, -0.112368, 3.790204], [3.288859, -0.397103, 13.653131], [8.163343, 6.155042, 13.653131], [4.891705, 1.759049, 13.653131], [4.330586, 5.591955, 13.654802], [6.527524, 3.957046, 13.953123], [5.168358, -0.12045, 11.785228], [7.351401, -1.740675, 11.822425], [4.070006, 7.499479, 11.822372], [6.266464, 5.8515, 11.822425], [2.985317, 1.499776, 11.822425], [4.370663, 5.60136, 9.886472], [6.527524, 3.957046, 9.886472], [3.247443, -0.406189, 9.886472], [8.172428, 6.113627, 9.886472], [4.88262, 1.800466, 9.886472], [6.266464, 5.8515, 7.950519], [8.421753, 4.217859, 7.950573], [5.168358, -0.12045, 7.987717], [7.351401, -1.740675, 7.950519], [4.070006, 7.499479, 7.950573], [8.163343, 6.155042, 6.119815], [4.891705, 1.759049, 6.119815], [4.330586, 5.591955, 6.118144], [6.527524, 3.957046, 5.819822], [3.288859, -0.397103, 6.119815]]}, "relaxed_by_dft_angstrom": {"symbols": ["Ir", "Ir", "Ir", "Ir", "Ir", "Ir", "Ir", "Ir", "Ir", "Ir", "Ir", "Ir", "Ir", "Ir", "Ir", "Ir", "Ir", "Ir", "Ir", "Ir", "Ir", "Ir", "Ir", "Ir", "Ir", "Ir", "Ir", "Ir", "Ir", "Ir", "Ir", "Ir", "Ir", "Ir", "Ir", "Ir", "Ir", "Ir", "Ir", "Ir", "Ir", "Ir", "Ir", "Ir", "Ir", "Ir", "Ir", "Ir", "Ir", "Ir", "Ir", "Ir", "Ir", "Ir", "Ir", "Ir", "Ir", "Ir", "Ir", "Ir", "Ir", "Ir", "Ir", "Ir", "Pt", "Ir", "Ir", "Ir", "Ir", "Ir", "Ir", "Ir", "Ir", "Ir", "Ir", "Ir", "Ir", "Ir", "Ir", "Ir", "Ir", "Ir", "Ir", "Ir", "Ir", "Ir", "Ir", "Ir", "Ir", "Ir", "Ir", "Ir", "Ir", "Ir", "Ir", "Ir", "Ir", "Ir", "Ir", "Ir"], "cell": [[8.154992, -2.718331, 0.0], [2.718331, 8.154992, 0.0], [0.0, 0.0, 19.742347]], "positions": [[7.863687, 2.603977, 15.987466], [2.443932, 2.574879, 15.987466], [2.450028, 5.316212, 15.684316], [10.611116, 5.339214, 15.987466], [7.911522, -0.128531, 15.982741], [9.247357, 3.942626, 17.818794], [3.807692, 3.971467, 17.818794], [6.523512, 1.248431, 17.807704], [1.090863, 1.238716, 17.854436], [9.260275, 1.240217, 17.818794], [10.586544, 5.312108, 0.015299], [7.90058, -0.09423, 0.015299], [7.890793, 2.579404, 0.015299], [2.468505, 2.601985, 0.015299], [2.450028, 5.316212, 0.015299], [1.090863, 1.238716, 1.918508], [9.260275, 1.240217, 1.954151], [9.247357, 3.942626, 1.954151], [3.807692, 3.971467, 1.954151], [6.523512, 1.248431, 1.965241], [2.443932, 2.574879, 3.785479], [2.450028, 5.316212, 4.088628], [5.17644, 2.622713, 3.790204], [7.911522, -0.128531, 3.790204], [7.863687, 2.603977, 3.785479], [8.724462, 2.322138, 13.654801], [2.725771, 3.435654, 13.654801], [10.329277, 4.478439, 13.654801], [7.047858, 0.156204, 13.65313], [1.090863, 1.238716, 13.953123], [2.450028, 5.316212, 11.78596], [4.633295, 3.696234, 11.822372], [6.788584, 2.062592, 11.822425], [8.985042, 0.414614, 11.822372], [8.421753, 4.217859, 11.822372], [7.089274, 0.165289, 9.886472], [1.090863, 1.238716, 9.886472], [8.684385, 2.312733, 9.886472], [2.735176, 3.395577, 9.886472], [10.319872, 4.518516, 9.886472], [8.985042, 0.414614, 7.950573], [2.985317, 1.499776, 7.950519], [2.450028, 5.316212, 7.986985], [4.633295, 3.696234, 7.950573], [6.788584, 2.062592, 7.950519], [2.725771, 3.435654, 6.118143], [10.329277, 4.478439, 6.118143], [7.047858, 0.156204, 6.119814], [1.090863, 1.238716, 5.819822], [8.724462, 2.322138, 6.118143], [2.425196, -0.112369, 15.982741], [7.878609, 5.291379, 15.982741], [5.168359, -0.12045, 15.696792], [5.17644, 2.622713, 15.982741], [5.191361, 5.310116, 15.987466], [3.799478, 1.234704, 17.807704], [6.537239, -1.475603, 17.807704], [3.794773, 6.673875, 17.818794], [6.527524, 3.957046, 17.854436], [6.531536, 6.665662, 17.807704], [5.142139, 2.611772, 0.015299], [5.164255, 5.334688, 0.015299], [2.436137, -0.146669, 0.015299], [7.912909, 5.302321, 0.015299], [5.168359, -0.12045, 0.015299], [6.527524, 3.957046, 1.918508], [6.531536, 6.665662, 1.965241], [3.799478, 1.234704, 1.965241], [6.537239, -1.475603, 1.965241], [3.794773, 6.673875, 1.954151], [7.878609, 5.291379, 3.790204], [5.168359, -0.12045, 4.076152], [10.611116, 5.339214, 3.785479], [5.191361, 5.310116, 3.785479], [2.425196, -0.112369, 3.790204], [3.288859, -0.397103, 13.65313], [8.163343, 6.155043, 13.65313], [4.891705, 1.75905, 13.65313], [4.330586, 5.591955, 13.654801], [6.527524, 3.957046, 13.953123], [5.168359, -0.12045, 11.785228], [7.351401, -1.740675, 11.822425], [4.070006, 7.499479, 11.822372], [6.266464, 5.8515, 11.822425], [2.985317, 1.499776, 11.822425], [4.370663, 5.60136, 9.886472], [6.527524, 3.957046, 9.886472], [3.247443, -0.406188, 9.886472], [8.172428, 6.113627, 9.886472], [4.88262, 1.800466, 9.886472], [6.266464, 5.8515, 7.950519], [8.421753, 4.217859, 7.950573], [5.168359, -0.12045, 7.987717], [7.351401, -1.740675, 7.950519], [4.070006, 7.499479, 7.950573], [8.163343, 6.155043, 6.119814], [4.891705, 1.75905, 6.119814], [4.330586, 5.591955, 6.118143], [6.527524, 3.957046, 5.819822], [3.288859, -0.397103, 6.119814]]}}], "run_times": ["r²SCAN equation of state in the DFT code (1 atoms): 7 s on 16 vCPUs (AMD EPYC).", "vibrations with the learned potential PET-OMat (108 atoms): 88 s on 16 vCPUs (AMD EPYC).", "search for sites, and vibrations, with the learned potential PET-OMat, 4 runs (88 to 108 atoms): 103 to 207 s each on 16 vCPUs (AMD EPYC, Intel Xeon).", "r²SCAN relaxation, 14 runs (88 to 108 atoms): 32 to 588 s each on 16 vCPUs (AMD EPYC, Intel Xeon).", "search for the boundary's structure with the learned potential PET-OMat, 3 runs (88 to 100 atoms): 63 to 69 s each on 16 vCPUs (AMD EPYC)."]}